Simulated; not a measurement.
{"material": "Ni in Al at 500 K", "family": "solutes at the grain boundaries of a chip's metals", "design": {"metal": "Al", "solute": "Ni", "kelvin": 500}, "subject": "A solute's segregation to high-angle grain boundaries of a metal", "method": "The DFT code: r²SCAN with PAW at 420 eV and Gaussian smearing of 0.2 eV, extrapolated to none, with spin where the host is Ni, and a starting spin on solutes that may keep one. One solute lies in a cube of 108 atoms, or at one of three high-angle boundaries in a periodic bicrystal of 88 to 100. The learned potential PET-OMat (or PET-MAD, for O and F in Ni) picks up to four sites at each, and DFT relaxes them. The boundaries' widths, the harmonic vibrations and the thermal expansion come from such a potential. White and Coghlan's isotherm combines the sites. Each energy is corrected, from DFT's stress, for the strain that the cell would release if the grain could swell or the boundary widen. The boundary's stiffness is the potential's.", "check_against_measurements": {"summary": "Fourteen pairs, eleven in Cu or Ni and one each in Al, Pt and Nb, were compared with tracer diffusion, Auger spectra, microanalysis and boundary energies (among them Divinski and co-workers' on Ag, Bi, Ge and Ni in Cu), whose methods can differ by 0.3 eV, and by 0.9 for Fe in Cu. The change between two solutes, which was tested only in Cu and Ni, was 0.28 eV off, against 0.46 for predicting no change (in Cu alone, 0.27 against 0.34), with 17 of 18 large changes in the right direction, and our values were on average 0.2 eV too strong, and up to 0.5, or 0.7 for Co in Nb, a metal that isn't offered because one of our boundaries in it is unsound. The measured values were about 0.6 of ours, so the error grows with the strength, and none stronger than −1.1 eV was checked outside Fe. In Fe, which isn't offered, ten pairs did worse than predicting no change (0.55 against 0.35). Six more pairs, whose measurements are probably only bounds, came out 0.2 to 0.7 eV stronger than those, and nothing checks a solute in Ag, the deepest site or the added volume. The clean boundaries' energies, which the reports print, failed a check against hot metals (0.92 J/m² in Cu, against 0.63).", "properties": {"free energy of segregation to the boundaries": {"bar": "missed, with an error in a change of 0.28 eV on the fourteen pairs that we picked after seeing the measurements and before calculating, which is just at the bar and beats the 0.46 of predicting no change, and of 0.47 eV, with 12 of 18 large changes in the right direction, under the rules as first written, where predicting no change gives 0.39", "least_change_taken_as_resolved": "0.55 eV"}}, "failed": {"a clean boundary's energy": "an error in a change of 0.60 in the logarithm, against a bar of 0.30 and 0.50 for predicting no change"}}, "limits": "Three ordered boundaries stand for a polycrystal's. The sites fill independently, so solutes neither attract nor repel one another, beyond their own images 7 to 10 Å away. Whether the solute would dissolve or precipitate isn't tested. A site is set aside if the boundary rebuilds around it and stays so without the solute. In the small cell one grain can slide about 1 Å towards a solute. Such sites are kept, and their number is rough. A solute with no preference comes out near −0.05 eV, since the sites that are counted can make several monolayers. A solute with spin starts from one state in each cell, and no lower one is sought. In test cells of non-magnetic metals, of which only Cu's had a grain boundary, other starts lowered none by more than 0.13 eV, except Co in Au (0.7 eV).", "values": [{"property": "volume that one dissolved atom adds", "value": -9.049, "unit": "Å³"}, {"property": "free energy of segregation to the boundaries", "value": -0.632, "unit": "eV"}, {"property": "segregation energy at the deepest site that was calculated", "value": -0.988, "unit": "eV"}], "free_energy_of_segregation_eV_by_kelvin": {"400": -0.626, "500": -0.632, "600": -0.637, "700": -0.639, "800": -0.639, "900": -0.639}, "report": "Al is fcc here, with a = 3.993 Å and a bulk modulus of 92 GPa.\nIn the grain, Ni (in place of one Al, 12 neighbours at 2.75 Å and the next at 4.00) changes the volume by -9.05 Å³, or -57% of one Al atom's. The learned potential PET-OMat relaxed that cell, and r²SCAN's forces on it were too small to ask for a further step.\nThe energy to move one Ni from the grain to each site, without vibrations, so that a negative one attracts it. The learned potential PET-OMat picked and first relaxed these sites, and r²SCAN in the DFT code relaxed them further wherever its forces asked for that. A site's number names a place in that clean boundary, and is the same for every solute in this metal. Its count can take in other sites that are nearly alike.\n  Σ5(210) tilt, clean 0.66 J/m² at 0 K:\n    -0.99 eV, counted as 5.6 sites/nm² (interstitial, 9 neighbours at 2.39–2.66 Å and the next at 3.37)\n    -0.66 eV, counted as 5.6 sites/nm² (in place of one Al, 0.6 Å from site 1, with like sites only 2.54 Å apart, 9 neighbours at 2.42–2.59 Å and the next at 3.60)\n    -0.66 eV, counted as 5.6 sites/nm² (in place of one Al, 0.5 Å from site 1, with like sites only 2.54 Å apart, 9 neighbours at 2.43–2.58 Å and the next at 3.61)\n  Σ9(221) tilt, clean 0.61 J/m² at 0 K:\n    -0.57 eV, counted as 4.2 sites/nm² (interstitial, with like sites only 2.81 Å apart, 8 neighbours at 2.32–2.55 Å and the next at 3.56)\n    -0.57 eV, counted as 3.5 sites/nm² (interstitial, with like sites only 2.80 Å apart, 8 neighbours at 2.32–2.56 Å and the next at 3.55), with an unstable mode in the potential\n    -0.39 eV, counted as 3.5 sites/nm² (interstitial, with like sites only 2.82 Å apart, 9 neighbours at 2.33–2.83 Å and the next at 3.55)\n    -0.36 eV, counted as 8.4 sites/nm² (in place of one Al, with the grains slid, 10 neighbours at 2.45–2.77 Å and the next at 3.89)\n  Σ5(100) twist, clean 0.49 J/m² at 0 K:\n    -0.55 eV, counted as 20.1 sites/nm² (in place of one Al, 0.6 Å from site 1, with like sites only 2.62 Å apart, 9 neighbours at 2.45–2.58 Å and the next at 3.53)\n    -0.41 eV, counted as 10.0 sites/nm² (interstitial, with like sites only 2.69 Å apart, 9 neighbours at 2.31–2.89 Å and the next at 3.31)\nTo the three boundaries together, at 500 K and a quarter of a monolayer, the free energy of segregation is -0.63 eV. It would be -0.64 without the vibrations and thermal expansion, which are the learned potential's, on the structures that it relaxed.", "cells": [{"cell": "clean grain", "dft_version": "0.2.0", "k_mesh": [8, 8, 8], "energy_eV": -58364.29508489518, "stress_GPa": [[-0.036, 0.0, -0.0], [0.0, -0.036, 0.0], [-0.0, 0.0, -0.036]], "total_site_moment_bohr_magnetons": 0.0, "start_made_by": "the ideal lattice", "start_angstrom": {"symbols": ["Al", "Al", "Al", "Al", "Al", "Al", "Al", "Al", "Al", "Al", "Al", "Al", "Al", "Al", "Al", "Al", "Al", "Al", "Al", "Al", "Al", "Al", "Al", "Al", "Al", "Al", "Al", "Al", "Al", "Al", "Al", "Al", "Al", "Al", "Al", "Al", "Al", "Al", "Al", "Al", "Al", "Al", "Al", "Al", "Al", "Al", "Al", "Al", "Al", "Al", "Al", "Al", "Al", "Al", "Al", "Al", "Al", "Al", "Al", "Al", "Al", "Al", "Al", "Al", "Al", "Al", "Al", "Al", "Al", "Al", "Al", "Al", "Al", "Al", "Al", "Al", "Al", "Al", "Al", "Al", "Al", "Al", "Al", "Al", "Al", "Al", "Al", "Al", "Al", "Al", "Al", "Al", "Al", "Al", "Al", "Al", "Al", "Al", "Al", "Al", "Al", "Al", "Al", "Al", "Al", "Al", "Al", "Al"], "cell": [[11.9796, 0.0, 0.0], [0.0, 11.9796, 0.0], [0.0, 0.0, 11.9796]], "positions": [[0.0, 0.0, 0.0], [0.0, 1.9966, 1.9966], [1.9966, 0.0, 1.9966], [1.9966, 1.9966, 0.0], [0.0, 0.0, 3.9932], [0.0, 1.9966, 5.9898], [1.9966, 0.0, 5.9898], [1.9966, 1.9966, 3.9932], [0.0, 0.0, 7.9864], [0.0, 1.9966, 9.983], [1.9966, 0.0, 9.983], [1.9966, 1.9966, 7.9864], [0.0, 3.9932, 0.0], [0.0, 5.9898, 1.9966], [1.9966, 3.9932, 1.9966], [1.9966, 5.9898, 0.0], [0.0, 3.9932, 3.9932], [0.0, 5.9898, 5.9898], [1.9966, 3.9932, 5.9898], [1.9966, 5.9898, 3.9932], [0.0, 3.9932, 7.9864], [0.0, 5.9898, 9.983], [1.9966, 3.9932, 9.983], [1.9966, 5.9898, 7.9864], [0.0, 7.9864, 0.0], [0.0, 9.983, 1.9966], [1.9966, 7.9864, 1.9966], [1.9966, 9.983, 0.0], [0.0, 7.9864, 3.9932], [0.0, 9.983, 5.9898], [1.9966, 7.9864, 5.9898], [1.9966, 9.983, 3.9932], [0.0, 7.9864, 7.9864], [0.0, 9.983, 9.983], [1.9966, 7.9864, 9.983], [1.9966, 9.983, 7.9864], [3.9932, 0.0, 0.0], [3.9932, 1.9966, 1.9966], [5.9898, 0.0, 1.9966], [5.9898, 1.9966, 0.0], [3.9932, 0.0, 3.9932], [3.9932, 1.9966, 5.9898], [5.9898, 0.0, 5.9898], [5.9898, 1.9966, 3.9932], [3.9932, 0.0, 7.9864], [3.9932, 1.9966, 9.983], [5.9898, 0.0, 9.983], [5.9898, 1.9966, 7.9864], [3.9932, 3.9932, 0.0], [3.9932, 5.9898, 1.9966], [5.9898, 3.9932, 1.9966], [5.9898, 5.9898, 0.0], [3.9932, 3.9932, 3.9932], [3.9932, 5.9898, 5.9898], [5.9898, 3.9932, 5.9898], [5.9898, 5.9898, 3.9932], [3.9932, 3.9932, 7.9864], [3.9932, 5.9898, 9.983], [5.9898, 3.9932, 9.983], [5.9898, 5.9898, 7.9864], [3.9932, 7.9864, 0.0], [3.9932, 9.983, 1.9966], [5.9898, 7.9864, 1.9966], [5.9898, 9.983, 0.0], [3.9932, 7.9864, 3.9932], [3.9932, 9.983, 5.9898], [5.9898, 7.9864, 5.9898], [5.9898, 9.983, 3.9932], [3.9932, 7.9864, 7.9864], [3.9932, 9.983, 9.983], [5.9898, 7.9864, 9.983], [5.9898, 9.983, 7.9864], [7.9864, 0.0, 0.0], [7.9864, 1.9966, 1.9966], [9.983, 0.0, 1.9966], [9.983, 1.9966, 0.0], [7.9864, 0.0, 3.9932], [7.9864, 1.9966, 5.9898], [9.983, 0.0, 5.9898], [9.983, 1.9966, 3.9932], [7.9864, 0.0, 7.9864], [7.9864, 1.9966, 9.983], [9.983, 0.0, 9.983], [9.983, 1.9966, 7.9864], [7.9864, 3.9932, 0.0], [7.9864, 5.9898, 1.9966], [9.983, 3.9932, 1.9966], [9.983, 5.9898, 0.0], [7.9864, 3.9932, 3.9932], [7.9864, 5.9898, 5.9898], [9.983, 3.9932, 5.9898], [9.983, 5.9898, 3.9932], [7.9864, 3.9932, 7.9864], [7.9864, 5.9898, 9.983], [9.983, 3.9932, 9.983], [9.983, 5.9898, 7.9864], [7.9864, 7.9864, 0.0], [7.9864, 9.983, 1.9966], [9.983, 7.9864, 1.9966], [9.983, 9.983, 0.0], [7.9864, 7.9864, 3.9932], [7.9864, 9.983, 5.9898], [9.983, 7.9864, 5.9898], [9.983, 9.983, 3.9932], [7.9864, 7.9864, 7.9864], [7.9864, 9.983, 9.983], [9.983, 7.9864, 9.983], [9.983, 9.983, 7.9864]]}, "relaxed_by_dft_angstrom": {"symbols": ["Al", "Al", "Al", "Al", "Al", "Al", "Al", "Al", "Al", "Al", "Al", "Al", "Al", "Al", "Al", "Al", "Al", "Al", "Al", "Al", "Al", "Al", "Al", "Al", "Al", "Al", "Al", "Al", "Al", "Al", "Al", "Al", "Al", "Al", "Al", "Al", "Al", "Al", "Al", "Al", "Al", "Al", "Al", "Al", "Al", "Al", "Al", "Al", "Al", "Al", "Al", "Al", "Al", "Al", "Al", "Al", "Al", "Al", "Al", "Al", "Al", "Al", "Al", "Al", "Al", "Al", "Al", "Al", "Al", "Al", "Al", "Al", "Al", "Al", "Al", "Al", "Al", "Al", "Al", "Al", "Al", "Al", "Al", "Al", "Al", "Al", "Al", "Al", "Al", "Al", "Al", "Al", "Al", "Al", "Al", "Al", "Al", "Al", "Al", "Al", "Al", "Al", "Al", "Al", "Al", "Al", "Al", "Al"], "cell": [[11.9796, 0.0, 0.0], [0.0, 11.9796, 0.0], [0.0, 0.0, 11.9796]], "positions": [[0.0, 0.0, -0.0], [0.0, 1.9966, 1.9966], [1.9966, 0.0, 1.9966], [1.9966, 1.9966, -0.0], [0.0, 0.0, 3.9932], [0.0, 1.9966, 5.9898], [1.9966, 0.0, 5.9898], [1.9966, 1.9966, 3.9932], [0.0, 0.0, 7.9864], [0.0, 1.9966, 9.983], [1.9966, 0.0, 9.983], [1.9966, 1.9966, 7.9864], [0.0, 3.9932, -0.0], [0.0, 5.9898, 1.9966], [1.9966, 3.9932, 1.9966], [1.9966, 5.9898, -0.0], [0.0, 3.9932, 3.9932], [0.0, 5.9898, 5.9898], [1.9966, 3.9932, 5.9898], [1.9966, 5.9898, 3.9932], [0.0, 3.9932, 7.9864], [0.0, 5.9898, 9.983], [1.9966, 3.9932, 9.983], [1.9966, 5.9898, 7.9864], [0.0, 7.9864, -0.0], [0.0, 9.983, 1.9966], [1.9966, 7.9864, 1.9966], [1.9966, 9.983, -0.0], [0.0, 7.9864, 3.9932], [0.0, 9.983, 5.9898], [1.9966, 7.9864, 5.9898], [1.9966, 9.983, 3.9932], [0.0, 7.9864, 7.9864], [0.0, 9.983, 9.983], [1.9966, 7.9864, 9.983], [1.9966, 9.983, 7.9864], [3.9932, 0.0, -0.0], [3.9932, 1.9966, 1.9966], [5.9898, 0.0, 1.9966], [5.9898, 1.9966, -0.0], [3.9932, 0.0, 3.9932], [3.9932, 1.9966, 5.9898], [5.9898, 0.0, 5.9898], [5.9898, 1.9966, 3.9932], [3.9932, 0.0, 7.9864], [3.9932, 1.9966, 9.983], [5.9898, 0.0, 9.983], [5.9898, 1.9966, 7.9864], [3.9932, 3.9932, -0.0], [3.9932, 5.9898, 1.9966], [5.9898, 3.9932, 1.9966], [5.9898, 5.9898, -0.0], [3.9932, 3.9932, 3.9932], [3.9932, 5.9898, 5.9898], [5.9898, 3.9932, 5.9898], [5.9898, 5.9898, 3.9932], [3.9932, 3.9932, 7.9864], [3.9932, 5.9898, 9.983], [5.9898, 3.9932, 9.983], [5.9898, 5.9898, 7.9864], [3.9932, 7.9864, -0.0], [3.9932, 9.983, 1.9966], [5.9898, 7.9864, 1.9966], [5.9898, 9.983, -0.0], [3.9932, 7.9864, 3.9932], [3.9932, 9.983, 5.9898], [5.9898, 7.9864, 5.9898], [5.9898, 9.983, 3.9932], [3.9932, 7.9864, 7.9864], [3.9932, 9.983, 9.983], [5.9898, 7.9864, 9.983], [5.9898, 9.983, 7.9864], [7.9864, 0.0, -0.0], [7.9864, 1.9966, 1.9966], [9.983, 0.0, 1.9966], [9.983, 1.9966, -0.0], [7.9864, 0.0, 3.9932], [7.9864, 1.9966, 5.9898], [9.983, 0.0, 5.9898], [9.983, 1.9966, 3.9932], [7.9864, 0.0, 7.9864], [7.9864, 1.9966, 9.983], [9.983, 0.0, 9.983], [9.983, 1.9966, 7.9864], [7.9864, 3.9932, -0.0], [7.9864, 5.9898, 1.9966], [9.983, 3.9932, 1.9966], [9.983, 5.9898, -0.0], [7.9864, 3.9932, 3.9932], [7.9864, 5.9898, 5.9898], [9.983, 3.9932, 5.9898], [9.983, 5.9898, 3.9932], [7.9864, 3.9932, 7.9864], [7.9864, 5.9898, 9.983], [9.983, 3.9932, 9.983], [9.983, 5.9898, 7.9864], [7.9864, 7.9864, -0.0], [7.9864, 9.983, 1.9966], [9.983, 7.9864, 1.9966], [9.983, 9.983, -0.0], [7.9864, 7.9864, 3.9932], [7.9864, 9.983, 5.9898], [9.983, 7.9864, 5.9898], [9.983, 9.983, 3.9932], [7.9864, 7.9864, 7.9864], [7.9864, 9.983, 9.983], [9.983, 7.9864, 9.983], [9.983, 9.983, 7.9864]]}}, {"cell": "grain with one Ni", "site": "in place of one Al, 12 neighbours at 2.75 Å and the next at 4.00", "energy_from_the_grain_eV": 0.0, "k_mesh": [8, 8, 8], "energy_eV": -63669.97936455595, "stress_GPa": [[0.4472, 0.0, -0.0], [0.0, 0.4472, -0.0], [-0.0, -0.0, 0.4472]], "total_site_moment_bohr_magnetons": 0.0, "start_made_by": "relaxation in the learned potential PET-OMat", "start_angstrom": {"symbols": ["Ni", "Al", "Al", "Al", "Al", "Al", "Al", "Al", "Al", "Al", "Al", "Al", "Al", "Al", "Al", "Al", "Al", "Al", "Al", "Al", "Al", "Al", "Al", "Al", "Al", "Al", "Al", "Al", "Al", "Al", "Al", "Al", "Al", "Al", "Al", "Al", "Al", "Al", "Al", "Al", "Al", "Al", "Al", "Al", "Al", "Al", "Al", "Al", "Al", "Al", "Al", "Al", "Al", "Al", "Al", "Al", "Al", "Al", "Al", "Al", "Al", "Al", "Al", "Al", "Al", "Al", "Al", "Al", "Al", "Al", "Al", "Al", "Al", "Al", "Al", "Al", "Al", "Al", "Al", "Al", "Al", "Al", "Al", "Al", "Al", "Al", "Al", "Al", "Al", "Al", "Al", "Al", "Al", "Al", "Al", "Al", "Al", "Al", "Al", "Al", "Al", "Al", "Al", "Al", "Al", "Al", "Al", "Al"], "cell": [[11.9796, 0.0, 0.0], [0.0, 11.9796, 0.0], [0.0, 0.0, 11.9796]], "positions": [[0.001141, 0.002503, 0.005775], [0.001141, 1.94673, 1.950002], [1.945368, 0.002503, 1.950002], [1.945368, 1.94673, 0.005775], [0.001141, 0.002503, 4.007144], [0.001141, 2.002854, 5.995575], [2.001492, 0.002503, 5.995575], [1.985421, 1.986782, 3.979528], [0.001141, 0.002503, 7.984006], [0.001141, 1.94673, 10.041149], [1.945368, 0.002503, 10.041149], [1.985421, 1.986782, 8.011622], [0.001141, 4.003872, 0.005775], [0.001141, 5.992303, 2.006126], [1.985421, 3.976256, 1.990054], [2.001492, 5.992303, 0.005775], [0.001141, 3.987924, 3.991196], [0.001141, 5.992303, 5.995575], [1.999012, 3.992706, 5.995575], [1.999012, 5.992303, 3.995978], [0.001141, 3.987924, 7.999954], [0.001141, 5.992303, 9.985025], [1.985421, 3.976256, 10.001096], [1.999012, 5.992303, 7.995172], [0.001141, 7.980734, 0.005775], [0.001141, 10.037876, 1.950002], [1.985421, 8.00835, 1.990054], [1.945368, 10.037876, 0.005775], [0.001141, 7.996682, 3.991196], [0.001141, 9.981753, 5.995575], [1.999012, 7.9919, 5.995575], [1.985421, 9.997824, 3.979528], [0.001141, 7.996682, 7.999954], [0.001141, 10.037876, 10.041149], [1.985421, 8.00835, 10.001096], [1.985421, 9.997824, 8.011622], [4.00251, 0.002503, 0.005775], [3.974895, 1.986782, 1.990054], [5.990941, 0.002503, 2.006126], [5.990941, 2.002854, 0.005775], [3.986562, 0.002503, 3.991196], [3.991344, 2.000374, 5.995575], [5.990941, 0.002503, 5.995575], [5.990941, 2.000374, 3.995978], [3.986562, 0.002503, 7.999954], [3.974895, 1.986782, 10.001096], [5.990941, 0.002503, 9.985025], [5.990941, 2.000374, 7.995172], [3.986562, 3.987924, 0.005775], [3.991344, 5.992303, 2.003646], [5.990941, 3.992706, 2.003646], [5.990941, 5.992303, 0.005775], [3.989076, 3.990438, 3.99371], [3.996544, 5.992303, 5.995575], [5.990941, 3.997906, 5.995575], [5.990941, 5.992303, 4.001178], [3.989076, 3.990438, 7.99744], [3.991344, 5.992303, 9.987504], [5.990941, 3.992706, 9.987504], [5.990941, 5.992303, 7.989972], [3.986562, 7.996682, 0.005775], [3.974895, 9.997824, 1.990054], [5.990941, 7.9919, 2.003646], [5.990941, 9.981753, 0.005775], [3.989076, 7.994168, 3.99371], [3.991344, 9.984232, 5.995575], [5.990941, 7.9867, 5.995575], [5.990941, 9.984232, 3.995978], [3.989076, 7.994168, 7.99744], [3.974895, 9.997824, 10.001096], [5.990941, 7.9919, 9.987504], [5.990941, 9.984232, 7.995172], [7.979373, 0.002503, 0.005775], [8.006988, 1.986782, 1.990054], [10.036515, 0.002503, 1.950002], [10.036515, 1.94673, 0.005775], [7.995321, 0.002503, 3.991196], [7.990538, 2.000374, 5.995575], [9.980391, 0.002503, 5.995575], [9.996462, 1.986782, 3.979528], [7.995321, 0.002503, 7.999954], [8.006988, 1.986782, 10.001096], [10.036515, 0.002503, 10.041149], [9.996462, 1.986782, 8.011622], [7.995321, 3.987924, 0.005775], [7.990538, 5.992303, 2.003646], [9.996462, 3.976256, 1.990054], [9.980391, 5.992303, 0.005775], [7.992807, 3.990438, 3.99371], [7.985338, 5.992303, 5.995575], [9.982871, 3.992706, 5.995575], [9.982871, 5.992303, 3.995978], [7.992807, 3.990438, 7.99744], [7.990538, 5.992303, 9.987504], [9.996462, 3.976256, 10.001096], [9.982871, 5.992303, 7.995172], [7.995321, 7.996682, 0.005775], [8.006988, 9.997824, 1.990054], [9.996462, 8.00835, 1.990054], [10.036515, 10.037876, 0.005775], [7.992807, 7.994168, 3.99371], [7.990538, 9.984232, 5.995575], [9.982871, 7.9919, 5.995575], [9.996462, 9.997824, 3.979528], [7.992807, 7.994168, 7.99744], [8.006988, 9.997824, 10.001096], [9.996462, 8.00835, 10.001096], [9.996462, 9.997824, 8.011622]]}, "relaxed_by_dft_angstrom": {"symbols": ["Ni", "Al", "Al", "Al", "Al", "Al", "Al", "Al", "Al", "Al", "Al", "Al", "Al", "Al", "Al", "Al", "Al", "Al", "Al", "Al", "Al", "Al", "Al", "Al", "Al", "Al", "Al", "Al", "Al", "Al", "Al", "Al", "Al", "Al", "Al", "Al", "Al", "Al", "Al", "Al", "Al", "Al", "Al", "Al", "Al", "Al", "Al", "Al", "Al", "Al", "Al", "Al", "Al", "Al", "Al", "Al", "Al", "Al", "Al", "Al", "Al", "Al", "Al", "Al", "Al", "Al", "Al", "Al", "Al", "Al", "Al", "Al", "Al", "Al", "Al", "Al", "Al", "Al", "Al", "Al", "Al", "Al", "Al", "Al", "Al", "Al", "Al", "Al", "Al", "Al", "Al", "Al", "Al", "Al", "Al", "Al", "Al", "Al", "Al", "Al", "Al", "Al", "Al", "Al", "Al", "Al", "Al", "Al"], "cell": [[11.9796, 0.0, 0.0], [0.0, 11.9796, 0.0], [0.0, 0.0, 11.9796]], "positions": [[0.001141, 0.002503, 0.005775], [0.001141, 1.94673, 1.950002], [1.945368, 0.002503, 1.950002], [1.945368, 1.94673, 0.005775], [0.001141, 0.002503, 4.007144], [0.001141, 2.002854, 5.995575], [2.001492, 0.002503, 5.995575], [1.98542, 1.986782, 3.979528], [0.001141, 0.002503, 7.984006], [0.001141, 1.94673, 10.041148], [1.945368, 0.002503, 10.041148], [1.98542, 1.986782, 8.011622], [0.001141, 4.003872, 0.005775], [0.001141, 5.992303, 2.006126], [1.98542, 3.976256, 1.990054], [2.001492, 5.992303, 0.005775], [0.001141, 3.987924, 3.991196], [0.001141, 5.992303, 5.995575], [1.999012, 3.992706, 5.995575], [1.999012, 5.992303, 3.995978], [0.001141, 3.987924, 7.999954], [0.001141, 5.992303, 9.985025], [1.98542, 3.976256, 10.001096], [1.999012, 5.992303, 7.995172], [0.001141, 7.980734, 0.005775], [0.001141, 10.037876, 1.950002], [1.98542, 8.00835, 1.990054], [1.945368, 10.037876, 0.005775], [0.001141, 7.996682, 3.991196], [0.001141, 9.981753, 5.995575], [1.999012, 7.9919, 5.995575], [1.98542, 9.997824, 3.979528], [0.001141, 7.996682, 7.999954], [0.001141, 10.037876, 10.041148], [1.98542, 8.00835, 10.001096], [1.98542, 9.997824, 8.011622], [4.00251, 0.002503, 0.005775], [3.974894, 1.986782, 1.990054], [5.990941, 0.002503, 2.006126], [5.990941, 2.002854, 0.005775], [3.986562, 0.002503, 3.991196], [3.991344, 2.000374, 5.995575], [5.990941, 0.002503, 5.995575], [5.990941, 2.000374, 3.995978], [3.986562, 0.002503, 7.999954], [3.974894, 1.986782, 10.001096], [5.990941, 0.002503, 9.985025], [5.990941, 2.000374, 7.995172], [3.986562, 3.987924, 0.005775], [3.991344, 5.992303, 2.003646], [5.990941, 3.992706, 2.003646], [5.990941, 5.992303, 0.005775], [3.989076, 3.990438, 3.99371], [3.996544, 5.992303, 5.995575], [5.990941, 3.997906, 5.995575], [5.990941, 5.992303, 4.001178], [3.989076, 3.990438, 7.99744], [3.991344, 5.992303, 9.987504], [5.990941, 3.992706, 9.987504], [5.990941, 5.992303, 7.989972], [3.986562, 7.996682, 0.005775], [3.974894, 9.997824, 1.990054], [5.990941, 7.9919, 2.003646], [5.990941, 9.981753, 0.005775], [3.989076, 7.994168, 3.99371], [3.991344, 9.984232, 5.995575], [5.990941, 7.9867, 5.995575], [5.990941, 9.984232, 3.995978], [3.989076, 7.994168, 7.99744], [3.974894, 9.997824, 10.001096], [5.990941, 7.9919, 9.987504], [5.990941, 9.984232, 7.995172], [7.979372, 0.002503, 0.005775], [8.006988, 1.986782, 1.990054], [10.036515, 0.002503, 1.950002], [10.036515, 1.94673, 0.005775], [7.99532, 0.002503, 3.991196], [7.990538, 2.000374, 5.995575], [9.980391, 0.002503, 5.995575], [9.996462, 1.986782, 3.979528], [7.99532, 0.002503, 7.999954], [8.006988, 1.986782, 10.001096], [10.036515, 0.002503, 10.041148], [9.996462, 1.986782, 8.011622], [7.99532, 3.987924, 0.005775], [7.990538, 5.992303, 2.003646], [9.996462, 3.976256, 1.990054], [9.980391, 5.992303, 0.005775], [7.992806, 3.990438, 3.99371], [7.985338, 5.992303, 5.995575], [9.98287, 3.992706, 5.995575], [9.98287, 5.992303, 3.995978], [7.992806, 3.990438, 7.99744], [7.990538, 5.992303, 9.987504], [9.996462, 3.976256, 10.001096], [9.98287, 5.992303, 7.995172], [7.99532, 7.996682, 0.005775], [8.006988, 9.997824, 1.990054], [9.996462, 8.00835, 1.990054], [10.036515, 10.037876, 0.005775], [7.992806, 7.994168, 3.99371], [7.990538, 9.984232, 5.995575], [9.98287, 7.9919, 5.995575], [9.996462, 9.997824, 3.979528], [7.992806, 7.994168, 7.99744], [8.006988, 9.997824, 10.001096], [9.996462, 8.00835, 10.001096], [9.996462, 9.997824, 8.011622]]}}, {"cell": "clean Σ5(210) tilt boundary", "dft_version": "0.2.0", "k_mesh": [6, 6, 3], "energy_eV": -47550.19484533505, "stress_GPa": [[1.1474, -0.0081, -0.0305], [-0.0081, 1.0438, -0.0202], [-0.0305, -0.0202, -0.1638]], "total_site_moment_bohr_magnetons": 0.0, "start_made_by": "relaxation in the learned potential PET-OMat", "start_angstrom": {"symbols": ["Al", "Al", "Al", "Al", "Al", "Al", "Al", "Al", "Al", "Al", "Al", "Al", "Al", "Al", "Al", "Al", "Al", "Al", "Al", "Al", "Al", "Al", "Al", "Al", "Al", "Al", "Al", "Al", "Al", "Al", "Al", "Al", "Al", "Al", "Al", "Al", "Al", "Al", "Al", "Al", "Al", "Al", "Al", "Al", "Al", "Al", "Al", "Al", "Al", "Al", "Al", "Al", "Al", "Al", "Al", "Al", "Al", "Al", "Al", "Al", "Al", "Al", "Al", "Al", "Al", "Al", "Al", "Al", "Al", "Al", "Al", "Al", "Al", "Al", "Al", "Al", "Al", "Al", "Al", "Al", "Al", "Al", "Al", "Al", "Al", "Al", "Al", "Al"], "cell": [[7.9864, 0.0, 0.0], [0.0, 8.929067, 0.0], [1.963323, -0.967316, 20.647925]], "positions": [[3.969121, 7.983656, 16.327994], [3.970422, 5.319845, 17.03033], [1.972177, 7.093885, 17.963649], [1.97211, 4.444408, 18.904418], [3.968736, 6.201106, 19.753597], [9.958331, -0.945847, 20.659217], [2.005004, 1.803582, 0.916911], [4.00163, 3.560279, 1.76609], [4.001562, 0.910802, 2.706859], [2.003317, 2.684842, 3.640178], [2.004619, 0.021032, 4.342514], [1.979569, 6.159783, 15.052795], [3.98274, 8.010216, 13.777139], [1.985715, 0.882248, 13.066823], [1.986866, 7.1207, 12.142896], [3.984285, 0.014464, 11.191094], [7.97837, 6.23461, 10.335254], [1.989455, 7.990224, 9.479414], [3.986874, 0.883988, 8.527612], [3.988024, 7.122439, 7.603685], [1.990999, -0.005528, 6.893369], [3.99417, 1.844905, 5.617713], [5.965721, 3.519122, 16.327994], [5.967022, 0.855312, 17.03033], [3.968777, 2.629352, 17.963649], [3.96871, -0.020125, 18.904418], [5.965336, 1.736572, 19.753597], [3.968531, 3.518686, 20.659217], [4.001604, 6.268115, 0.916911], [5.99823, 8.024813, 1.76609], [5.998162, 5.375336, 2.706859], [3.999917, 7.149376, 3.640178], [4.001219, 4.485565, 4.342514], [3.976169, 1.695249, 15.052795], [5.97934, 3.545683, 13.777139], [3.982315, 5.346782, 13.066823], [3.983466, 2.656167, 12.142896], [5.980885, 4.478997, 11.191094], [1.98857, 1.770077, 10.335254], [3.986055, 3.52569, 9.479414], [5.983474, 5.348521, 8.527612], [5.984624, 2.657906, 7.603685], [3.987599, 4.459005, 6.893369], [5.99077, 6.309438, 5.617713], [7.962321, 7.983656, 16.327994], [7.963622, 5.319845, 17.03033], [5.965377, 7.093885, 17.963649], [5.96531, 4.444408, 18.904418], [7.961936, 6.201106, 19.753597], [5.965131, -0.945847, 20.659217], [5.998204, 1.803582, 0.916911], [7.99483, 3.560279, 1.76609], [7.994762, 0.910802, 2.706859], [5.996517, 2.684842, 3.640178], [5.997819, 0.021032, 4.342514], [5.972769, 6.159783, 15.052795], [7.97594, 8.010216, 13.777139], [5.978915, 0.882248, 13.066823], [5.980066, 7.1207, 12.142896], [7.977485, 0.014464, 11.191094], [3.98517, 6.23461, 10.335254], [5.982655, 7.990224, 9.479414], [7.980074, 0.883988, 8.527612], [7.981224, 7.122439, 7.603685], [5.984199, -0.005528, 6.893369], [7.98737, 1.844905, 5.617713], [1.972521, 3.519122, 16.327994], [1.973822, 0.855312, 17.03033], [7.961977, 2.629352, 17.963649], [7.96191, -0.020125, 18.904418], [1.972136, 1.736572, 19.753597], [7.961731, 3.518686, 20.659217], [7.994804, 6.268115, 0.916911], [2.00503, 8.024813, 1.76609], [2.004962, 5.375336, 2.706859], [7.993117, 7.149376, 3.640178], [7.994419, 4.485565, 4.342514], [7.969369, 1.695249, 15.052795], [1.98614, 3.545683, 13.777139], [7.975515, 5.346782, 13.066823], [7.976666, 2.656167, 12.142896], [1.987685, 4.478997, 11.191094], [5.98177, 1.770077, 10.335254], [7.979255, 3.52569, 9.479414], [1.990274, 5.348521, 8.527612], [1.991424, 2.657906, 7.603685], [7.980799, 4.459005, 6.893369], [1.99757, 6.309438, 5.617713]]}, "relaxed_by_dft_angstrom": {"symbols": ["Al", "Al", "Al", "Al", "Al", "Al", "Al", "Al", "Al", "Al", "Al", "Al", "Al", "Al", "Al", "Al", "Al", "Al", "Al", "Al", "Al", "Al", "Al", "Al", "Al", "Al", "Al", "Al", "Al", "Al", "Al", "Al", "Al", "Al", "Al", "Al", "Al", "Al", "Al", "Al", "Al", "Al", "Al", "Al", "Al", "Al", "Al", "Al", "Al", "Al", "Al", "Al", "Al", "Al", "Al", "Al", "Al", "Al", "Al", "Al", "Al", "Al", "Al", "Al", "Al", "Al", "Al", "Al", "Al", "Al", "Al", "Al", "Al", "Al", "Al", "Al", "Al", "Al", "Al", "Al", "Al", "Al", "Al", "Al", "Al", "Al", "Al", "Al"], "cell": [[7.9864, 0.0, 0.0], [0.0, 8.929067, 0.0], [1.963323, -0.967316, 20.647925]], "positions": [[3.97259, 7.97898, 16.325213], [3.972203, 5.308927, 17.015453], [1.974022, 7.07277, 17.953382], [1.972997, 4.421212, 18.898987], [3.969067, 6.188509, 19.753048], [9.958331, -0.945848, 20.659217], [2.004673, 1.816178, 0.91746], [4.000743, 3.583476, 1.771521], [3.999718, 0.931918, 2.717126], [2.001537, 2.695761, 3.655055], [2.00115, 0.025707, 4.345295], [1.978063, 6.17674, 15.056726], [3.980667, 8.007582, 13.782592], [1.9841, 0.87279, 13.089037], [1.985766, 7.104908, 12.143829], [3.983712, 0.001213, 11.19996], [7.97837, 6.234611, 10.335254], [1.990027, 8.003474, 9.470548], [3.987973, 0.89978, 8.526679], [3.98964, 7.131898, 7.581471], [1.993072, -0.002894, 6.887916], [3.995676, 1.827947, 5.613782], [5.96919, 3.514447, 16.325213], [5.968803, 0.844393, 17.015453], [3.970622, 2.608236, 17.953382], [3.969597, -0.043322, 18.898987], [5.965667, 1.723976, 19.753048], [3.968531, 3.518686, 20.659217], [4.001273, 6.280712, 0.91746], [5.997343, 8.04801, 1.771521], [5.996318, 5.396451, 2.717126], [3.998137, 7.160294, 3.655055], [3.99775, 4.490241, 4.345295], [3.974663, 1.712207, 15.056726], [5.977267, 3.543048, 13.782592], [3.9807, 5.337323, 13.089037], [3.982366, 2.640374, 12.143829], [5.980312, 4.465747, 11.19996], [1.98857, 1.770077, 10.335254], [3.986627, 3.538941, 9.470548], [5.984573, 5.364313, 8.526679], [5.98624, 2.667364, 7.581471], [3.989672, 4.461639, 6.887916], [5.992276, 6.292481, 5.613782], [7.96579, 7.97898, 16.325213], [7.965403, 5.308927, 17.015453], [5.967222, 7.07277, 17.953382], [5.966197, 4.421212, 18.898987], [7.962267, 6.188509, 19.753048], [5.965131, -0.945848, 20.659217], [5.997873, 1.816178, 0.91746], [7.993943, 3.583476, 1.771521], [7.992918, 0.931918, 2.717126], [5.994737, 2.695761, 3.655055], [5.99435, 0.025707, 4.345295], [5.971263, 6.17674, 15.056726], [7.973867, 8.007582, 13.782592], [5.9773, 0.87279, 13.089037], [5.978966, 7.104908, 12.143829], [7.976912, 0.001213, 11.19996], [3.98517, 6.234611, 10.335254], [5.983227, 8.003474, 9.470548], [7.981173, 0.89978, 8.526679], [7.98284, 7.131898, 7.581471], [5.986272, -0.002894, 6.887916], [7.988876, 1.827947, 5.613782], [1.97599, 3.514447, 16.325213], [1.975603, 0.844393, 17.015453], [7.963822, 2.608236, 17.953382], [7.962797, -0.043322, 18.898987], [1.972467, 1.723976, 19.753048], [7.961731, 3.518686, 20.659217], [7.994473, 6.280712, 0.91746], [2.004143, 8.04801, 1.771521], [2.003118, 5.396451, 2.717126], [7.991337, 7.160294, 3.655055], [7.99095, 4.490241, 4.345295], [7.967863, 1.712207, 15.056726], [1.984067, 3.543048, 13.782592], [7.9739, 5.337323, 13.089037], [7.975566, 2.640374, 12.143829], [1.987112, 4.465747, 11.19996], [5.98177, 1.770077, 10.335254], [7.979827, 3.538941, 9.470548], [1.991373, 5.364313, 8.526679], [1.99304, 2.667364, 7.581471], [7.982872, 4.461639, 6.887916], [1.999076, 6.292481, 5.613782]]}}, {"cell": "Σ5(210) tilt boundary with one Ni", "site": "interstitial, 9 neighbours at 2.39–2.66 Å and the next at 3.37", "energy_from_the_grain_eV": -0.988, "k_mesh": [6, 6, 3], "energy_eV": -53397.28321298912, "stress_GPa": [[1.159, -0.0041, -0.0208], [-0.0041, 0.8557, -0.0499], [-0.0208, -0.0499, -0.5747]], "total_site_moment_bohr_magnetons": 0.0, "start_made_by": "relaxation in the learned potential PET-OMat", "start_angstrom": {"symbols": ["Al", "Al", "Al", "Al", "Al", "Al", "Al", "Al", "Al", "Al", "Al", "Al", "Al", "Al", "Al", "Al", "Al", "Al", "Al", "Al", "Al", "Al", "Al", "Al", "Al", "Al", "Al", "Al", "Al", "Al", "Al", "Al", "Al", "Al", "Al", "Al", "Al", "Al", "Al", "Al", "Al", "Al", "Al", "Al", "Al", "Al", "Al", "Al", "Al", "Al", "Al", "Al", "Al", "Al", "Al", "Al", "Al", "Al", "Al", "Al", "Al", "Al", "Al", "Al", "Al", "Al", "Al", "Al", "Al", "Al", "Al", "Al", "Al", "Al", "Al", "Al", "Al", "Al", "Al", "Al", "Al", "Al", "Al", "Al", "Al", "Al", "Al", "Al", "Ni"], "cell": [[7.9864, 0.0, 0.0], [0.0, 8.929067, 0.0], [1.963323, -0.967316, 20.647925]], "positions": [[3.969318, 7.981736, 16.335398], [3.97439, 5.3109, 17.016748], [1.974672, 7.070865, 17.958676], [1.976331, 4.428736, 18.912141], [3.969186, 6.188437, 19.754308], [9.960841, -0.949769, 20.651373], [1.995077, 1.826204, 0.897904], [4.004102, 3.607986, 1.754092], [4.002013, 0.946607, 2.64316], [2.010391, 2.668259, 3.633584], [2.024148, 0.029768, 4.327201], [1.979946, 6.184972, 15.065253], [3.991783, 8.012527, 13.796878], [1.993589, 0.882447, 13.109253], [1.994119, 7.11551, 12.151247], [3.994431, 0.014095, 11.235957], [7.989124, 6.254512, 10.290672], [2.000112, 8.014725, 9.479568], [3.999082, 0.929087, 8.608729], [3.998787, 7.098405, 7.708773], [2.019678, 0.01216, 6.920823], [3.999929, 1.815112, 5.621975], [5.969681, 3.515233, 16.326922], [5.971224, 0.844243, 17.011693], [3.973085, 2.611614, 17.953002], [3.970448, -0.040566, 18.8959], [5.968361, 1.730894, 19.743217], [3.962648, 3.526481, 20.660604], [4.003935, 6.271247, 0.880806], [6.00188, 8.046582, 1.775132], [6.011434, 5.396392, 2.749733], [3.998729, 7.112964, 3.540894], [3.999155, 4.437491, 4.342827], [3.97908, 1.719363, 15.067095], [5.990268, 3.559639, 13.789919], [3.98953, 5.344242, 13.111405], [3.992223, 2.656327, 12.164338], [6.002634, 4.482012, 11.205266], [1.989922, 1.788674, 10.368324], [3.997554, 3.575102, 9.499672], [6.007906, 5.37434, 8.50634], [5.990196, 2.653127, 7.613546], [3.997774, 4.420873, 6.90371], [5.855695, 6.290279, 5.621699], [7.968745, 7.980342, 16.330064], [7.966925, 5.310838, 17.01919], [5.969133, 7.071337, 17.949764], [5.969031, 4.421616, 18.888053], [7.967473, 6.188568, 19.756187], [5.968138, -0.944982, 20.633825], [6.013114, 1.825737, 0.897577], [7.996511, 3.579547, 1.769388], [7.994398, 0.907612, 2.700436], [5.992581, 2.668423, 3.634855], [5.971239, 0.028712, 4.328677], [5.977979, 6.184114, 15.063815], [7.983714, 8.014715, 13.789933], [5.987914, 0.883672, 13.107624], [5.992247, 7.115569, 12.150545], [7.987716, 0.007173, 11.218604], [3.996115, 6.235601, 10.386562], [5.994674, 8.014274, 9.47884], [7.991948, 0.886539, 8.558101], [7.994064, 7.12981, 7.430597], [5.98038, 0.01288, 6.921102], [7.997576, 1.716174, 5.623925], [1.976177, 3.520782, 16.337183], [1.9766, 0.847596, 17.015493], [7.964052, 2.611684, 17.953762], [7.967722, -0.041154, 18.894322], [1.975216, 1.72911, 19.742605], [7.97344, 3.526651, 20.661058], [7.997208, 6.289055, 0.968199], [2.004368, 8.047027, 1.773282], [1.991483, 5.395016, 2.748092], [7.994827, 7.150167, 3.81542], [7.992589, 4.425661, 4.354009], [7.972192, 1.720335, 15.066583], [1.991553, 3.558349, 13.796817], [7.984244, 5.353711, 13.080569], [7.987674, 2.649781, 12.166288], [1.986873, 4.481245, 11.207821], [6.002388, 1.789421, 10.368036], [7.990686, 3.540082, 9.484062], [1.98864, 5.374217, 8.509705], [2.00917, 2.651709, 7.61525], [7.993937, 4.402098, 6.893121], [2.144151, 6.2916, 5.621374], [3.998575, 8.22973, 5.631128]]}, "relaxed_by_dft_angstrom": {"symbols": ["Al", "Al", "Al", "Al", "Al", "Al", "Al", "Al", "Al", "Al", "Al", "Al", "Al", "Al", "Al", "Al", "Al", "Al", "Al", "Al", "Al", "Al", "Al", "Al", "Al", "Al", "Al", "Al", "Al", "Al", "Al", "Al", "Al", "Al", "Al", "Al", "Al", "Al", "Al", "Al", "Al", "Al", "Al", "Al", "Al", "Al", "Al", "Al", "Al", "Al", "Al", "Al", "Al", "Al", "Al", "Al", "Al", "Al", "Al", "Al", "Al", "Al", "Al", "Al", "Al", "Al", "Al", "Al", "Al", "Al", "Al", "Al", "Al", "Al", "Al", "Al", "Al", "Al", "Al", "Al", "Al", "Al", "Al", "Al", "Al", "Al", "Al", "Al", "Ni"], "cell": [[7.9864, 0.0, 0.0], [0.0, 8.929067, 0.0], [1.963323, -0.967316, 20.647925]], "positions": [[3.974557, 7.974735, 16.331022], [3.977876, 5.307159, 17.015324], [1.977465, 7.06847, 17.951636], [1.976328, 4.426007, 18.909221], [3.965977, 6.189567, 19.746997], [9.961693, -0.951533, 20.651795], [2.002533, 1.819812, 0.890659], [4.003644, 3.588918, 1.754103], [4.003561, 0.935073, 2.658807], [2.013855, 2.67685, 3.624379], [2.013613, 0.035798, 4.325408], [1.983508, 6.182848, 15.065134], [3.991345, 8.012415, 13.792156], [1.992255, 0.884269, 13.114233], [1.989907, 7.11701, 12.158235], [3.992496, 0.017932, 11.23386], [7.988234, 6.248635, 10.309097], [1.993015, 8.011626, 9.49409], [3.99545, 0.909241, 8.593533], [3.996218, 7.104929, 7.730465], [2.004352, 0.014624, 6.919118], [4.000519, 1.845209, 5.619152], [5.971862, 3.508913, 16.326283], [5.972503, 0.843889, 17.009913], [3.975781, 2.610906, 17.950809], [3.970732, -0.03651, 18.890069], [5.968677, 1.733814, 19.738428], [3.965902, 3.522649, 20.653451], [4.003556, 6.265506, 0.871831], [6.006079, 8.045262, 1.760415], [6.011219, 5.387378, 2.734166], [4.003054, 7.124065, 3.514512], [4.003163, 4.460257, 4.341276], [3.98263, 1.711426, 15.067954], [5.992612, 3.560957, 13.793466], [3.989467, 5.349544, 13.112725], [3.991072, 2.661803, 12.174486], [5.998531, 4.481865, 11.212752], [1.993564, 1.781958, 10.376735], [3.994252, 3.555943, 9.503342], [6.002787, 5.36462, 8.516349], [5.983045, 2.651948, 7.631297], [3.996331, 4.437997, 6.900874], [5.852038, 6.339146, 5.619377], [7.968645, 7.969449, 16.334279], [7.966176, 5.305248, 17.020673], [5.969696, 7.074632, 17.953604], [5.969732, 4.426053, 18.885214], [7.971874, 6.189273, 19.750812], [5.96808, -0.945437, 20.635372], [6.00571, 1.820371, 0.891986], [7.99751, 3.570347, 1.762386], [7.996089, 0.917471, 2.689255], [5.991051, 2.676824, 3.624343], [5.990112, 0.036431, 4.328141], [5.980601, 6.175917, 15.064176], [7.984367, 8.011141, 13.797262], [5.989019, 0.883597, 13.111692], [5.995092, 7.117053, 12.15845], [7.986617, 0.007845, 11.220793], [3.993111, 6.233112, 10.393117], [5.996575, 8.011493, 9.49556], [7.988638, 0.888631, 8.567668], [7.99027, 7.117838, 7.479557], [5.990277, 0.015016, 6.920905], [7.992501, 1.733581, 5.623369], [1.97798, 3.511454, 16.339434], [1.978296, 0.837937, 17.015067], [7.964153, 2.609275, 17.952143], [7.968315, -0.037399, 18.891255], [1.975491, 1.725657, 19.738189], [7.970535, 3.522831, 20.654543], [7.99784, 6.28141, 0.949912], [2.001494, 8.045275, 1.758527], [1.995992, 5.387756, 2.734286], [7.994141, 7.145132, 3.764801], [7.995994, 4.43142, 4.353847], [7.974917, 1.70795, 15.06642], [1.989253, 3.561165, 13.801857], [7.984793, 5.351237, 13.082771], [7.987078, 2.646584, 12.17488], [1.987841, 4.480669, 11.214284], [5.994635, 1.782497, 10.377107], [7.988345, 3.531451, 9.496614], [1.988178, 5.363723, 8.516492], [2.008571, 2.651923, 7.631227], [7.989224, 4.395749, 6.894208], [2.148378, 6.339016, 5.617986], [3.999344, 8.250445, 5.624204]]}}, {"cell": "Σ5(210) tilt boundary with one Ni", "site": "in place of one Al, 0.6 Å from site 1, with like sites only 2.54 Å apart, 9 neighbours at 2.42–2.59 Å and the next at 3.60", "energy_from_the_grain_eV": -0.665, "k_mesh": [6, 6, 3], "energy_eV": -52856.5061531352, "stress_GPa": [[1.4625, -0.0074, -0.0355], [-0.0074, 1.7626, -0.6618], [-0.0355, -0.6618, 0.8985]], "total_site_moment_bohr_magnetons": 0.0, "start_made_by": "relaxation in the learned potential PET-OMat", "start_angstrom": {"symbols": ["Al", "Al", "Al", "Al", "Al", "Al", "Al", "Al", "Al", "Al", "Al", "Al", "Ni", "Al", "Al", "Al", "Al", "Al", "Al", "Al", "Al", "Al", "Al", "Al", "Al", "Al", "Al", "Al", "Al", "Al", "Al", "Al", "Al", "Al", "Al", "Al", "Al", "Al", "Al", "Al", "Al", "Al", "Al", "Al", "Al", "Al", "Al", "Al", "Al", "Al", "Al", "Al", "Al", "Al", "Al", "Al", "Al", "Al", "Al", "Al", "Al", "Al", "Al", "Al", "Al", "Al", "Al", "Al", "Al", "Al", "Al", "Al", "Al", "Al", "Al", "Al", "Al", "Al", "Al", "Al", "Al", "Al", "Al", "Al", "Al", "Al", "Al", "Al"], "cell": [[7.9864, 0.0, 0.0], [0.0, 8.929067, 0.0], [1.963323, -0.967316, 20.647925]], "positions": [[3.978268, 8.265844, 15.929762], [3.973383, 5.527852, 16.94557], [2.034477, 7.274008, 17.822609], [1.975124, 4.582547, 18.874464], [3.972238, 6.342488, 19.693844], [9.964421, -0.82703, 20.599495], [2.007549, 1.905145, 0.854234], [4.001133, 3.657498, 1.754431], [3.997932, 0.987193, 2.695196], [2.00226, 2.731847, 3.6275], [1.996129, 0.063197, 4.349051], [2.026546, 6.371385, 14.986896], [3.974773, 7.456283, 13.66395], [2.385444, 0.474088, 13.796205], [2.005894, 6.960602, 12.207615], [3.980288, -0.195857, 11.445498], [7.976349, 6.089004, 10.38061], [2.040896, 7.871165, 9.54053], [3.986423, 0.759462, 8.588991], [3.989159, 7.015007, 7.598315], [2.005203, -0.106419, 6.906287], [3.993671, 1.783109, 5.630487], [6.01055, 3.790596, 16.294129], [5.954647, 1.022374, 16.897426], [3.972749, 2.810434, 17.942392], [3.973438, 0.106238, 18.761623], [5.967027, 1.852924, 19.70007], [3.971668, 3.63763, 20.650927], [4.004715, 6.384215, 0.889986], [5.997727, 8.131927, 1.748881], [5.994673, 5.454145, 2.700511], [3.998335, 7.199671, 3.645494], [3.996133, 4.519606, 4.357193], [3.974142, 2.255953, 15.24522], [6.032053, 3.363332, 13.771357], [3.975903, 5.108101, 13.121799], [3.981526, 2.405823, 12.233239], [5.988067, 4.291749, 11.249553], [2.016162, 1.595931, 10.42517], [3.986365, 3.378749, 9.514784], [5.991898, 5.24261, 8.560427], [5.989029, 2.555772, 7.610211], [3.988686, 4.349759, 6.912506], [5.99651, 6.263519, 5.611874], [7.969984, 8.129434, 16.249454], [7.9676, 5.51105, 17.001821], [5.914129, 7.272876, 17.823215], [5.97045, 4.582468, 18.876378], [7.965059, 6.347691, 19.70226], [5.964406, -0.82654, 20.600877], [5.999264, 1.911842, 0.884941], [7.996588, 3.658535, 1.749629], [7.994119, 0.98783, 2.687961], [5.99287, 2.73358, 3.636495], [5.995045, 0.063411, 4.351707], [5.919316, 6.365607, 14.987062], [7.968524, 8.049772, 13.699802], [5.563961, 0.476009, 13.795519], [5.949162, 6.959638, 12.210597], [7.977063, -0.151672, 11.1688], [3.983747, 6.04876, 10.363539], [5.930422, 7.87069, 9.542993], [7.981187, 0.781015, 8.524015], [7.981843, 7.035259, 7.619609], [5.972482, -0.106985, 6.908748], [7.988788, 1.807496, 5.600294], [1.939599, 3.791884, 16.288944], [1.996832, 1.022625, 16.892363], [7.968376, 2.750228, 17.910773], [7.966603, 0.096003, 18.827852], [1.977769, 1.852739, 19.699333], [7.963902, 3.630557, 20.631183], [7.994786, 6.384237, 0.887289], [2.006548, 8.130159, 1.743926], [2.00468, 5.457547, 2.706935], [7.990379, 7.199794, 3.636267], [7.988909, 4.520204, 4.347335], [7.965788, 1.779153, 15.034342], [1.922533, 3.356083, 13.767073], [7.973248, 5.280618, 13.179552], [7.970974, 2.385921, 12.178441], [1.977552, 4.291711, 11.2476], [5.951297, 1.595322, 10.422643], [7.979272, 3.401151, 9.496504], [1.982171, 5.243527, 8.560014], [1.989662, 2.556344, 7.611191], [7.981961, 4.370145, 6.901605], [1.992094, 6.262047, 5.61424]]}, "relaxed_by_dft_angstrom": {"symbols": ["Al", "Al", "Al", "Al", "Al", "Al", "Al", "Al", "Al", "Al", "Al", "Al", "Ni", "Al", "Al", "Al", "Al", "Al", "Al", "Al", "Al", "Al", "Al", "Al", "Al", "Al", "Al", "Al", "Al", "Al", "Al", "Al", "Al", "Al", "Al", "Al", "Al", "Al", "Al", "Al", "Al", "Al", "Al", "Al", "Al", "Al", "Al", "Al", "Al", "Al", "Al", "Al", "Al", "Al", "Al", "Al", "Al", "Al", "Al", "Al", "Al", "Al", "Al", "Al", "Al", "Al", "Al", "Al", "Al", "Al", "Al", "Al", "Al", "Al", "Al", "Al", "Al", "Al", "Al", "Al", "Al", "Al", "Al", "Al", "Al", "Al", "Al", "Al"], "cell": [[7.9864, 0.0, 0.0], [0.0, 8.929067, 0.0], [1.963323, -0.967316, 20.647925]], "positions": [[3.97373, 8.253437, 15.960763], [3.971829, 5.519453, 16.981472], [2.022439, 7.273329, 17.849372], [1.967558, 4.591163, 18.874598], [3.971117, 6.351167, 19.706894], [9.962829, -0.811033, 20.603374], [2.005698, 1.923849, 0.863165], [4.00133, 3.68045, 1.75038], [3.997771, 1.018232, 2.692792], [2.001373, 2.76554, 3.624892], [2.001252, 0.097439, 4.34351], [2.042313, 6.349552, 14.991275], [3.978091, 7.458693, 13.669011], [2.36063, 0.444537, 13.784761], [2.019926, 6.947281, 12.200506], [3.983545, -0.200982, 11.425548], [7.977159, 6.082704, 10.379136], [2.028317, 7.854658, 9.536463], [3.98546, 0.738717, 8.579462], [3.987844, 6.997159, 7.6076], [1.999118, -0.121351, 6.901732], [3.993137, 1.786394, 5.625498], [6.00501, 3.788783, 16.277155], [5.956515, 1.027917, 16.922797], [3.971258, 2.8226, 17.94485], [3.972826, 0.121263, 18.773724], [5.965865, 1.868594, 19.706127], [3.970019, 3.655338, 20.646821], [4.006499, 6.402059, 0.892268], [5.996955, 8.154225, 1.751788], [5.997181, 5.483512, 2.695462], [4.000833, 7.233116, 3.646623], [3.998502, 4.557412, 4.343459], [3.975644, 2.182335, 15.247437], [6.027643, 3.310265, 13.758327], [3.981206, 5.100789, 13.103316], [3.984266, 2.398655, 12.218943], [5.98734, 4.292681, 11.235816], [2.014078, 1.589922, 10.409561], [3.985085, 3.373615, 9.505069], [5.987208, 5.219987, 8.549185], [5.984396, 2.532851, 7.622479], [3.985998, 4.326709, 6.896253], [5.995032, 6.27482, 5.615069], [7.965727, 8.131058, 16.251982], [7.965461, 5.515138, 17.012411], [5.92045, 7.275057, 17.85067], [5.973465, 4.591483, 18.874676], [7.962652, 6.355316, 19.710103], [5.962664, -0.811441, 20.60896], [5.997957, 1.930506, 0.885204], [7.994709, 3.682042, 1.747523], [7.996114, 1.014511, 2.685496], [5.996922, 2.770269, 3.635769], [5.996023, 0.100094, 4.345196], [5.910416, 6.352991, 14.994367], [7.972771, 7.969477, 13.70566], [5.59756, 0.442303, 13.792527], [5.941794, 6.946465, 12.202907], [7.976876, -0.150345, 11.190608], [3.984229, 6.043808, 10.354591], [5.941859, 7.854174, 9.537264], [7.98036, 0.756615, 8.538911], [7.981444, 7.01507, 7.629328], [5.97591, -0.122978, 6.903531], [7.987791, 1.811552, 5.606707], [1.939603, 3.786097, 16.275206], [1.990892, 1.025663, 16.928235], [7.964958, 2.76038, 17.90449], [7.96312, 0.106059, 18.833177], [1.974715, 1.868594, 19.708021], [7.961999, 3.650013, 20.627986], [7.990193, 6.402601, 0.891996], [2.005538, 8.151626, 1.745968], [2.004412, 5.487732, 2.699398], [7.990593, 7.233906, 3.643997], [7.993962, 4.558525, 4.339993], [7.972869, 1.752348, 15.039995], [1.933863, 3.311292, 13.755721], [7.973118, 5.240836, 13.162004], [7.97454, 2.399667, 12.154557], [1.979948, 4.29292, 11.234754], [5.955081, 1.590137, 10.405687], [7.978669, 3.389794, 9.490138], [1.9839, 5.22038, 8.548973], [1.989865, 2.532448, 7.624772], [7.980047, 4.34933, 6.89261], [1.993637, 6.273892, 5.62063]]}}, {"cell": "Σ5(210) tilt boundary with one Ni", "site": "in place of one Al, 0.5 Å from site 1, with like sites only 2.54 Å apart, 9 neighbours at 2.43–2.58 Å and the next at 3.61", "energy_from_the_grain_eV": -0.662, "k_mesh": [6, 6, 3], "energy_eV": -52856.50562473008, "stress_GPa": [[1.573, -0.003, -0.0414], [-0.003, 1.7324, 0.5754], [-0.0414, 0.5754, 0.8707]], "total_site_moment_bohr_magnetons": 0.0, "start_made_by": "relaxation in the learned potential PET-OMat", "start_angstrom": {"symbols": ["Al", "Al", "Al", "Al", "Al", "Al", "Al", "Al", "Al", "Al", "Al", "Al", "Al", "Al", "Al", "Al", "Al", "Al", "Al", "Al", "Al", "Al", "Al", "Al", "Al", "Al", "Al", "Al", "Al", "Al", "Al", "Al", "Al", "Al", "Al", "Al", "Al", "Al", "Al", "Al", "Al", "Al", "Al", "Al", "Al", "Al", "Al", "Al", "Al", "Al", "Al", "Al", "Al", "Al", "Ni", "Al", "Al", "Al", "Al", "Al", "Al", "Al", "Al", "Al", "Al", "Al", "Al", "Al", "Al", "Al", "Al", "Al", "Al", "Al", "Al", "Al", "Al", "Al", "Al", "Al", "Al", "Al", "Al", "Al", "Al", "Al", "Al", "Al"], "cell": [[7.9864, 0.0, 0.0], [0.0, 8.929067, 0.0], [1.963323, -0.967316, 20.647925]], "positions": [[3.970705, 8.043527, 16.320657], [3.971608, 5.378288, 17.01931], [1.972997, 7.172376, 17.980233], [1.974767, 4.535324, 18.927025], [3.96893, 6.311896, 19.758771], [9.914406, -0.803447, 20.74017], [2.002927, 1.967282, 0.966882], [3.991391, 3.759162, 1.819241], [4.019735, 1.080528, 2.788102], [1.997354, 2.751735, 3.763554], [1.994808, -0.02384, 4.270922], [1.973983, 6.169366, 15.042258], [3.99142, 7.928349, 13.762663], [1.985739, 0.781931, 13.052239], [1.989096, 7.000104, 12.11811], [3.989421, -0.126191, 11.141902], [7.980701, 6.102121, 10.274997], [1.993912, 7.860078, 9.401446], [4.048863, 0.699934, 8.403831], [4.011592, 6.955812, 7.463122], [1.998299, -0.154148, 6.81878], [4.046065, 1.616238, 5.552653], [5.975489, 3.579806, 16.331099], [5.967889, 0.918531, 17.036853], [3.968717, 2.701765, 17.973396], [3.969642, 0.053255, 18.934295], [5.955036, 1.848371, 19.787639], [3.966768, 3.660081, 20.689376], [4.029307, 6.458988, 0.993758], [5.993056, 8.244672, 2.00591], [5.991603, 5.628054, 2.796764], [4.396151, 7.54256, 4.34881], [3.937247, 4.677188, 4.327704], [3.974995, 1.699062, 15.036132], [5.979552, 3.458421, 13.774672], [3.987372, 5.254612, 13.058958], [3.981882, 2.532062, 12.110842], [5.98241, 4.34219, 11.185108], [1.991313, 1.609407, 10.27947], [3.985601, 3.378097, 9.439551], [5.987299, 5.162241, 8.511525], [5.988024, 2.457149, 7.518269], [3.956245, 4.184168, 6.840464], [5.989502, 5.752948, 5.806718], [7.964673, 8.043416, 16.320351], [7.965649, 5.389427, 17.053978], [5.96642, 7.171764, 17.978914], [5.964502, 4.535429, 18.928344], [7.962188, 6.327131, 19.806015], [6.00804, -0.80244, 20.738445], [5.996685, 2.003524, 0.938649], [8.000607, 3.759964, 1.82036], [7.961454, 1.079805, 2.789356], [5.991136, 2.916984, 3.694392], [5.986633, 0.558274, 4.228317], [5.976615, 6.166739, 15.041608], [7.965902, 7.927515, 13.760862], [5.979178, 0.787995, 13.042139], [5.980727, 7.011212, 12.07469], [7.977791, -0.127321, 11.141058], [3.989385, 6.10243, 10.276265], [5.987494, 7.853902, 9.335092], [7.927991, 0.698952, 8.402141], [7.968038, 6.955408, 7.461427], [5.989244, -0.281078, 6.493722], [7.933024, 1.616317, 5.553665], [1.966575, 3.579338, 16.326407], [1.975229, 0.917407, 17.03461], [7.963944, 2.705073, 17.990778], [7.962966, 0.066193, 18.917412], [1.981715, 1.847787, 19.787976], [7.961795, 3.680017, 20.701457], [7.962551, 6.460529, 0.996041], [2.004296, 8.208567, 1.746583], [1.999549, 5.657819, 2.753574], [7.580977, 7.544195, 4.352721], [8.040713, 4.681188, 4.328656], [7.968619, 1.696174, 15.035333], [1.982789, 3.464149, 13.76927], [7.970117, 5.254981, 13.053907], [7.979864, 2.530463, 12.108572], [1.990394, 4.34846, 11.168793], [5.984402, 1.618773, 10.272931], [7.986773, 3.377762, 9.439145], [1.994533, 5.218414, 8.47408], [1.995481, 2.466479, 7.557977], [8.021387, 4.183082, 6.840934], [1.99863, 6.222989, 5.59632]]}, "relaxed_by_dft_angstrom": {"symbols": ["Al", "Al", "Al", "Al", "Al", "Al", "Al", "Al", "Al", "Al", "Al", "Al", "Al", "Al", "Al", "Al", "Al", "Al", "Al", "Al", "Al", "Al", "Al", "Al", "Al", "Al", "Al", "Al", "Al", "Al", "Al", "Al", "Al", "Al", "Al", "Al", "Al", "Al", "Al", "Al", "Al", "Al", "Al", "Al", "Al", "Al", "Al", "Al", "Al", "Al", "Al", "Al", "Al", "Al", "Ni", "Al", "Al", "Al", "Al", "Al", "Al", "Al", "Al", "Al", "Al", "Al", "Al", "Al", "Al", "Al", "Al", "Al", "Al", "Al", "Al", "Al", "Al", "Al", "Al", "Al", "Al", "Al", "Al", "Al", "Al", "Al", "Al", "Al"], "cell": [[7.9864, 0.0, 0.0], [0.0, 8.929067, 0.0], [1.963323, -0.967316, 20.647925]], "positions": [[3.970767, 8.066512, 16.310267], [3.971123, 5.403219, 17.031059], [1.97598, 7.194934, 17.978939], [1.971919, 4.554726, 18.926412], [3.968399, 6.327171, 19.775332], [9.92494, -0.799083, 20.730413], [2.003882, 1.963945, 0.962299], [3.99476, 3.746234, 1.810392], [4.032635, 1.081349, 2.77459], [1.999974, 2.786834, 3.74351], [1.99979, 0.061125, 4.282967], [1.976871, 6.173525, 15.045841], [3.991978, 7.900029, 13.754183], [1.985511, 0.759449, 13.05941], [1.987808, 6.981382, 12.115236], [3.98805, -0.144504, 11.144027], [7.980135, 6.082407, 10.28654], [1.991092, 7.84661, 9.408305], [4.040179, 0.690717, 8.422496], [4.004053, 6.94, 7.495666], [1.992262, -0.167437, 6.822103], [4.065191, 1.631756, 5.563735], [5.970289, 3.606969, 16.322078], [5.96449, 0.940377, 17.035134], [3.969126, 2.724104, 17.971023], [3.969749, 0.069432, 18.929565], [5.958018, 1.86133, 19.778543], [3.967338, 3.661355, 20.684843], [4.027143, 6.455911, 0.990401], [5.995618, 8.235506, 1.988746], [5.994615, 5.617027, 2.786383], [4.368213, 7.556112, 4.312931], [3.947633, 4.708413, 4.320981], [3.974554, 1.705223, 15.039028], [5.980716, 3.432609, 13.768929], [3.987633, 5.232005, 13.060554], [3.979442, 2.507697, 12.115366], [5.981671, 4.319061, 11.181395], [1.989349, 1.595815, 10.288495], [3.979485, 3.363165, 9.44192], [5.985073, 5.14543, 8.510177], [5.985438, 2.454035, 7.559962], [3.957755, 4.180213, 6.830888], [5.988703, 5.817965, 5.805953], [7.963567, 8.064509, 16.31506], [7.964527, 5.414434, 17.055416], [5.962717, 7.193592, 17.977133], [5.966048, 4.554661, 18.927506], [7.962004, 6.337543, 19.805224], [5.997672, -0.799072, 20.728916], [5.996942, 1.995614, 0.92825], [7.999158, 3.74644, 1.812092], [7.955888, 1.080944, 2.776017], [5.994843, 2.913542, 3.679271], [5.992085, 0.542981, 4.234453], [5.978084, 6.166516, 15.036832], [7.96808, 7.900987, 13.756163], [5.980823, 0.767316, 13.044474], [5.981526, 6.98882, 12.084079], [7.976361, -0.145598, 11.144227], [3.986645, 6.08188, 10.287334], [5.984707, 7.833425, 9.347849], [7.92796, 0.690076, 8.422753], [7.969613, 6.938396, 7.494913], [5.986585, -0.28642, 6.515833], [7.915067, 1.627916, 5.566426], [1.970604, 3.608053, 16.320173], [1.977575, 0.939166, 17.034545], [7.963062, 2.730493, 17.976026], [7.961904, 0.083338, 18.912118], [1.979398, 1.860325, 19.77784], [7.962026, 3.675733, 20.694478], [7.966475, 6.456485, 0.992267], [2.004293, 8.19437, 1.774114], [2.002964, 5.632741, 2.732132], [7.615058, 7.558396, 4.320148], [8.039203, 4.712528, 4.320578], [7.972639, 1.697611, 15.034967], [1.984808, 3.439128, 13.76514], [7.971795, 5.232845, 13.056333], [7.982506, 2.509534, 12.112476], [1.989137, 4.32715, 11.165981], [5.982956, 1.602197, 10.291232], [7.987792, 3.36212, 9.441357], [1.991418, 5.20129, 8.472226], [1.99193, 2.452584, 7.5757], [8.013902, 4.177686, 6.828669], [1.998798, 6.242315, 5.60171]]}}, {"cell": "clean Σ9(221) tilt boundary", "dft_version": "0.2.0", "k_mesh": [6, 6, 2], "energy_eV": -51873.95274300951, "stress_GPa": [[0.6653, -0.0, -0.0], [-0.0, 0.4298, -0.0756], [-0.0, -0.0756, -0.1205]], "total_site_moment_bohr_magnetons": 0.0, "start_made_by": "relaxation in the learned potential PET-OMat", "start_angstrom": {"symbols": ["Al", "Al", "Al", "Al", "Al", "Al", "Al", "Al", "Al", "Al", "Al", "Al", "Al", "Al", "Al", "Al", "Al", "Al", "Al", "Al", "Al", "Al", "Al", "Al", "Al", "Al", "Al", "Al", "Al", "Al", "Al", "Al", "Al", "Al", "Al", "Al", "Al", "Al", "Al", "Al", "Al", "Al", "Al", "Al", "Al", "Al", "Al", "Al", "Al", "Al", "Al", "Al", "Al", "Al", "Al", "Al", "Al", "Al", "Al", "Al", "Al", "Al", "Al", "Al", "Al", "Al", "Al", "Al", "Al", "Al", "Al", "Al", "Al", "Al", "Al", "Al", "Al", "Al", "Al", "Al", "Al", "Al", "Al", "Al", "Al", "Al", "Al", "Al", "Al", "Al", "Al", "Al", "Al", "Al", "Al", "Al"], "cell": [[8.470856, 0.0, 0.0], [0.0, 8.470856, 0.0], [-0.0, -1.976533, 22.169873]], "positions": [[0.696981, 6.234235, 17.330133], [2.10879, 0.186205, 16.924385], [0.696981, 1.96728, 18.621892], [2.10879, 4.391044, 18.980704], [0.696981, -1.683618, 19.920353], [2.10879, 0.587889, 20.543976], [0.696981, 2.988031, 21.191383], [2.10879, 5.304702, 21.759375], [0.696981, 1.185464, 0.437215], [2.10879, 3.502134, 1.005208], [0.696981, 5.902277, 1.652615], [2.10879, 8.173784, 2.276238], [0.696981, 2.099122, 3.215887], [2.10879, 4.522885, 3.574698], [0.696981, 6.30396, 5.272205], [2.10879, 0.255931, 4.866457], [0.696981, 2.575184, 16.034259], [2.10879, 4.859469, 15.412936], [0.696981, -1.197228, 14.764753], [2.10879, 1.113983, 14.130154], [0.696981, 3.473735, 13.374828], [2.10879, 5.840253, 12.779496], [0.696981, -0.286709, 12.099228], [2.10879, 2.048191, 11.437266], [0.696981, 4.441974, 10.759324], [2.10879, 6.776875, 10.097363], [0.696981, 0.649913, 9.417095], [2.10879, 3.016431, 8.821762], [0.696981, 5.376183, 8.066436], [2.10879, 7.687393, 7.431838], [0.696981, 1.630697, 6.783655], [2.10879, 3.914982, 6.162332], [3.5206, 6.234235, 17.330133], [4.932409, 0.186205, 16.924385], [3.5206, 1.96728, 18.621892], [4.932409, 4.391044, 18.980704], [3.5206, -1.683618, 19.920353], [4.932409, 0.587889, 20.543976], [3.5206, 2.988031, 21.191383], [4.932409, 5.304702, 21.759375], [3.5206, 1.185464, 0.437215], [4.932409, 3.502134, 1.005208], [3.5206, 5.902277, 1.652615], [4.932409, 8.173784, 2.276238], [3.5206, 2.099122, 3.215887], [4.932409, 4.522885, 3.574698], [3.5206, 6.30396, 5.272205], [4.932409, 0.255931, 4.866457], [3.5206, 2.575184, 16.034259], [4.932409, 4.859469, 15.412936], [3.5206, -1.197228, 14.764753], [4.932409, 1.113983, 14.130154], [3.5206, 3.473735, 13.374828], [4.932409, 5.840253, 12.779496], [3.5206, -0.286709, 12.099228], [4.932409, 2.048191, 11.437266], [3.5206, 4.441974, 10.759324], [4.932409, 6.776875, 10.097363], [3.5206, 0.649913, 9.417095], [4.932409, 3.016431, 8.821762], [3.5206, 5.376183, 8.066436], [4.932409, 7.687393, 7.431838], [3.5206, 1.630697, 6.783655], [4.932409, 3.914982, 6.162332], [6.344218, 6.234235, 17.330133], [7.756028, 0.186205, 16.924385], [6.344218, 1.96728, 18.621892], [7.756028, 4.391044, 18.980704], [6.344218, -1.683618, 19.920353], [7.756028, 0.587889, 20.543976], [6.344218, 2.988031, 21.191383], [7.756028, 5.304702, 21.759375], [6.344218, 1.185464, 0.437215], [7.756028, 3.502134, 1.005208], [6.344218, 5.902277, 1.652615], [7.756028, 8.173784, 2.276238], [6.344218, 2.099122, 3.215887], [7.756028, 4.522885, 3.574698], [6.344218, 6.30396, 5.272205], [7.756028, 0.255931, 4.866457], [6.344218, 2.575184, 16.034259], [7.756028, 4.859469, 15.412936], [6.344218, -1.197228, 14.764753], [7.756028, 1.113983, 14.130154], [6.344218, 3.473735, 13.374828], [7.756028, 5.840253, 12.779496], [6.344218, -0.286709, 12.099228], [7.756028, 2.048191, 11.437266], [6.344218, 4.441974, 10.759324], [7.756028, 6.776875, 10.097363], [6.344218, 0.649913, 9.417095], [7.756028, 3.016431, 8.821762], [6.344218, 5.376183, 8.066436], [7.756028, 7.687393, 7.431838], [6.344218, 1.630697, 6.783655], [7.756028, 3.914982, 6.162332]]}, "relaxed_by_dft_angstrom": {"symbols": ["Al", "Al", "Al", "Al", "Al", "Al", "Al", "Al", "Al", "Al", "Al", "Al", "Al", "Al", "Al", "Al", "Al", "Al", "Al", "Al", "Al", "Al", "Al", "Al", "Al", "Al", "Al", "Al", "Al", "Al", "Al", "Al", "Al", "Al", "Al", "Al", "Al", "Al", "Al", "Al", "Al", "Al", "Al", "Al", "Al", "Al", "Al", "Al", "Al", "Al", "Al", "Al", "Al", "Al", "Al", "Al", "Al", "Al", "Al", "Al", "Al", "Al", "Al", "Al", "Al", "Al", "Al", "Al", "Al", "Al", "Al", "Al", "Al", "Al", "Al", "Al", "Al", "Al", "Al", "Al", "Al", "Al", "Al", "Al", "Al", "Al", "Al", "Al", "Al", "Al", "Al", "Al", "Al", "Al", "Al", "Al"], "cell": [[8.470856, 0.0, 0.0], [0.0, 8.470856, 0.0], [0.0, -1.976533, 22.169873]], "positions": [[0.696981, 6.229001, 17.336479], [2.10879, 0.177222, 16.872557], [0.696981, 1.940327, 18.605692], [2.10879, 4.371226, 19.00581], [0.696981, -1.684727, 19.921226], [2.10879, 0.599334, 20.554629], [0.696981, 2.985345, 21.175423], [2.10879, 5.308832, 21.767718], [0.696981, 1.181334, 0.428872], [2.10879, 3.50482, 1.021167], [0.696981, 5.890831, 1.641961], [2.10879, 8.174893, 2.275364], [0.696981, 2.118939, 3.190781], [2.10879, 4.549839, 3.590899], [0.696981, 6.312944, 5.324033], [2.10879, 0.261165, 4.860111], [0.696981, 2.576846, 16.02574], [2.10879, 4.871409, 15.406802], [0.696981, -1.206397, 14.759712], [2.10879, 1.113511, 14.11714], [0.696981, 3.477314, 13.383515], [2.10879, 5.834682, 12.773413], [0.696981, -0.284554, 12.097152], [2.10879, 2.055143, 11.438552], [0.696981, 4.435023, 10.758039], [2.10879, 6.774719, 10.099438], [0.696981, 0.655483, 9.423177], [2.10879, 3.012851, 8.813076], [0.696981, 5.376655, 8.079451], [2.10879, 7.696562, 7.436878], [0.696981, 1.618757, 6.789789], [2.10879, 3.913319, 6.170851], [3.5206, 6.229001, 17.336479], [4.932409, 0.177222, 16.872557], [3.5206, 1.940327, 18.605692], [4.932409, 4.371226, 19.00581], [3.5206, -1.684727, 19.921226], [4.932409, 0.599334, 20.554629], [3.5206, 2.985345, 21.175423], [4.932409, 5.308832, 21.767718], [3.5206, 1.181334, 0.428872], [4.932409, 3.50482, 1.021167], [3.5206, 5.890831, 1.641961], [4.932409, 8.174893, 2.275364], [3.5206, 2.118939, 3.190781], [4.932409, 4.549839, 3.590899], [3.5206, 6.312944, 5.324033], [4.932409, 0.261165, 4.860111], [3.5206, 2.576846, 16.02574], [4.932409, 4.871409, 15.406802], [3.5206, -1.206397, 14.759712], [4.932409, 1.113511, 14.11714], [3.5206, 3.477314, 13.383515], [4.932409, 5.834682, 12.773413], [3.5206, -0.284554, 12.097152], [4.932409, 2.055143, 11.438552], [3.5206, 4.435023, 10.758039], [4.932409, 6.774719, 10.099438], [3.5206, 0.655483, 9.423177], [4.932409, 3.012851, 8.813076], [3.5206, 5.376655, 8.079451], [4.932409, 7.696562, 7.436878], [3.5206, 1.618757, 6.789789], [4.932409, 3.913319, 6.170851], [6.344218, 6.229001, 17.336479], [7.756028, 0.177222, 16.872557], [6.344218, 1.940327, 18.605692], [7.756028, 4.371226, 19.00581], [6.344218, -1.684727, 19.921226], [7.756028, 0.599334, 20.554629], [6.344218, 2.985345, 21.175423], [7.756028, 5.308832, 21.767718], [6.344218, 1.181334, 0.428872], [7.756028, 3.50482, 1.021167], [6.344218, 5.890831, 1.641961], [7.756028, 8.174893, 2.275364], [6.344218, 2.118939, 3.190781], [7.756028, 4.549839, 3.590899], [6.344218, 6.312944, 5.324033], [7.756028, 0.261165, 4.860111], [6.344218, 2.576846, 16.02574], [7.756028, 4.871409, 15.406802], [6.344218, -1.206397, 14.759712], [7.756028, 1.113511, 14.11714], [6.344218, 3.477314, 13.383515], [7.756028, 5.834682, 12.773413], [6.344218, -0.284554, 12.097152], [7.756028, 2.055143, 11.438552], [6.344218, 4.435023, 10.758039], [7.756028, 6.774719, 10.099438], [6.344218, 0.655483, 9.423177], [7.756028, 3.012851, 8.813076], [6.344218, 5.376655, 8.079451], [7.756028, 7.696562, 7.436878], [6.344218, 1.618757, 6.789789], [7.756028, 3.913319, 6.170851]]}}, {"cell": "Σ9(221) tilt boundary with one Ni", "site": "interstitial, with like sites only 2.81 Å apart, 8 neighbours at 2.32–2.55 Å and the next at 3.56", "energy_from_the_grain_eV": -0.573, "k_mesh": [6, 6, 2], "energy_eV": -57720.62366057016, "stress_GPa": [[0.4053, -0.0, -0.0], [-0.0, 0.4919, 0.1783], [-0.0, 0.1783, -0.5757]], "total_site_moment_bohr_magnetons": 0.0, "start_made_by": "relaxation in the learned potential PET-OMat", "start_angstrom": {"symbols": ["Al", "Al", "Al", "Al", "Al", "Al", "Al", "Al", "Al", "Al", "Al", "Al", "Al", "Al", "Al", "Al", "Al", "Al", "Al", "Al", "Al", "Al", "Al", "Al", "Al", "Al", "Al", "Al", "Al", "Al", "Al", "Al", "Al", "Al", "Al", "Al", "Al", "Al", "Al", "Al", "Al", "Al", "Al", "Al", "Al", "Al", "Al", "Al", "Al", "Al", "Al", "Al", "Al", "Al", "Al", "Al", "Al", "Al", "Al", "Al", "Al", "Al", "Al", "Al", "Al", "Al", "Al", "Al", "Al", "Al", "Al", "Al", "Al", "Al", "Al", "Al", "Al", "Al", "Al", "Al", "Al", "Al", "Al", "Al", "Al", "Al", "Al", "Al", "Al", "Al", "Al", "Al", "Al", "Al", "Al", "Al", "Ni"], "cell": [[8.470856, 0.0, 0.0], [0.0, 8.470856, 0.0], [0.0, -1.976533, 22.169873]], "positions": [[0.695833, 6.400081, 17.349202], [2.109264, 0.331196, 16.471481], [0.699536, 1.495325, 18.638859], [2.109264, 3.994807, 18.64382], [0.677697, -1.962716, 20.010103], [2.109264, 0.393272, 20.807562], [0.686559, 2.788281, 21.081152], [2.109264, 5.059614, 21.795214], [0.680755, 0.953372, 0.519712], [2.109264, 3.358306, 1.098485], [0.698068, 5.690316, 1.633515], [2.109264, 7.94049, 2.360704], [0.69766, 2.019768, 3.144032], [2.109264, 4.454335, 3.639865], [0.695399, 6.375997, 5.229861], [2.109264, 0.331793, 4.884112], [0.679582, 2.740291, 16.193276], [2.109264, 4.991177, 15.478501], [0.678936, -1.109868, 14.681811], [2.109264, 1.314494, 14.036293], [0.697607, 3.621566, 13.449071], [2.109264, 5.947262, 12.77746], [0.696431, -0.142427, 12.084814], [2.109264, 2.205649, 11.425778], [0.698668, 4.553789, 10.775827], [2.109264, 6.899556, 10.117839], [0.697124, 0.771068, 9.419258], [2.109264, 3.128172, 8.828369], [0.6978, 5.499998, 8.106445], [2.109264, 7.789769, 7.429006], [0.698707, 1.730433, 6.803524], [2.109264, 4.045753, 6.230144], [3.522696, 6.400081, 17.349202], [4.966908, 0.282738, 16.631555], [3.518993, 1.495325, 18.638859], [4.914387, 4.201775, 18.740173], [3.540832, -1.962716, 20.010103], [4.968863, 0.367478, 20.682709], [3.53197, 2.788281, 21.081152], [4.93762, 5.080556, 21.817816], [3.537774, 0.953372, 0.519712], [4.935171, 3.345292, 1.049235], [3.520461, 5.690316, 1.633515], [4.931994, 7.929614, 2.392206], [3.520869, 2.019768, 3.144032], [4.930843, 4.435634, 3.625353], [3.52313, 6.375997, 5.229861], [4.932026, 0.336388, 4.896509], [3.538947, 2.740291, 16.193276], [4.931707, 5.014039, 15.445337], [3.539593, -1.109868, 14.681811], [4.935634, 1.295531, 14.096245], [3.520922, 3.621566, 13.449071], [4.934884, 5.943568, 12.751186], [3.522098, -0.142427, 12.084814], [4.931595, 2.197947, 11.444], [3.519861, 4.553789, 10.775827], [4.932388, 6.900232, 10.110406], [3.521405, 0.771068, 9.419258], [4.932342, 3.126201, 8.831902], [3.520728, 5.499998, 8.106445], [4.933887, 7.788791, 7.430072], [3.519822, 1.730433, 6.803524], [4.933299, 4.047561, 6.226239], [6.344692, 6.400912, 17.350538], [7.722477, 0.282738, 16.631555], [6.344692, 1.674775, 18.638852], [7.774998, 4.201775, 18.740173], [6.344692, -1.948035, 19.98011], [7.720522, 0.367478, 20.682709], [6.344692, 2.811096, 21.134554], [7.751765, 5.080556, 21.817816], [6.344692, 0.946402, 0.536159], [7.754214, 3.345292, 1.049235], [6.344692, 5.688049, 1.651764], [7.757391, 7.929614, 2.392206], [6.344692, 2.015768, 3.144999], [7.758542, 4.435634, 3.625353], [6.344692, 6.376767, 5.214428], [7.757359, 0.336388, 4.896509], [6.344692, 2.765852, 16.148702], [7.757678, 5.014039, 15.445337], [6.344692, -1.112773, 14.66986], [7.753751, 1.295531, 14.096245], [6.344692, 3.617097, 13.438661], [7.754501, 5.943568, 12.751186], [6.344692, -0.140988, 12.082707], [7.75779, 2.197947, 11.444], [6.344692, 4.55143, 10.770099], [7.756997, 6.900232, 10.110406], [6.344692, 0.773061, 9.42147], [7.757043, 3.126201, 8.831902], [6.344692, 5.500063, 8.104823], [7.755498, 7.788791, 7.430072], [6.344692, 1.732515, 6.805858], [7.756086, 4.047561, 6.226239], [2.109264, -0.582033, 18.662225]]}, "relaxed_by_dft_angstrom": {"symbols": ["Al", "Al", "Al", "Al", "Al", "Al", "Al", "Al", "Al", "Al", "Al", "Al", "Al", "Al", "Al", "Al", "Al", "Al", "Al", "Al", "Al", "Al", "Al", "Al", "Al", "Al", "Al", "Al", "Al", "Al", "Al", "Al", "Al", "Al", "Al", "Al", "Al", "Al", "Al", "Al", "Al", "Al", "Al", "Al", "Al", "Al", "Al", "Al", "Al", "Al", "Al", "Al", "Al", "Al", "Al", "Al", "Al", "Al", "Al", "Al", "Al", "Al", "Al", "Al", "Al", "Al", "Al", "Al", "Al", "Al", "Al", "Al", "Al", "Al", "Al", "Al", "Al", "Al", "Al", "Al", "Al", "Al", "Al", "Al", "Al", "Al", "Al", "Al", "Al", "Al", "Al", "Al", "Al", "Al", "Al", "Al", "Ni"], "cell": [[8.470856, 0.0, 0.0], [0.0, 8.470856, 0.0], [0.0, -1.976533, 22.169873]], "positions": [[0.696358, 6.394969, 17.336825], [2.109264, 0.346456, 16.532605], [0.70304, 1.549323, 18.650973], [2.109264, 4.029674, 18.629301], [0.679271, -1.97598, 19.993274], [2.109264, 0.394338, 20.778088], [0.686495, 2.804539, 21.098923], [2.109264, 5.071823, 21.805777], [0.685065, 0.964626, 0.512829], [2.109264, 3.360671, 1.07704], [0.696324, 5.700042, 1.642938], [2.109264, 7.951286, 2.364482], [0.69923, 2.010448, 3.155589], [2.109264, 4.446096, 3.629729], [0.696072, 6.378956, 5.251181], [2.109264, 0.329961, 4.887326], [0.681252, 2.735287, 16.184392], [2.109264, 4.98457, 15.459009], [0.683823, -1.103983, 14.691916], [2.109264, 1.303719, 14.053806], [0.695954, 3.614666, 13.434561], [2.109264, 5.950437, 12.772229], [0.697148, -0.149321, 12.085404], [2.109264, 2.194327, 11.428567], [0.697581, 4.553148, 10.77401], [2.109264, 6.893935, 10.110968], [0.697528, 0.766788, 9.421689], [2.109264, 3.12556, 8.827158], [0.69807, 5.492985, 8.098433], [2.109264, 7.783819, 7.432527], [0.698538, 1.723151, 6.80248], [2.109264, 4.033209, 6.223945], [3.522171, 6.394969, 17.336825], [4.957842, 0.283996, 16.696973], [3.515489, 1.549323, 18.650973], [4.926494, 4.195086, 18.689529], [3.539257, -1.97598, 19.993274], [4.959213, 0.364705, 20.661706], [3.532034, 2.804539, 21.098923], [4.9388, 5.09318, 21.818655], [3.533463, 0.964626, 0.512829], [4.934755, 3.354658, 1.034202], [3.522204, 5.700042, 1.642938], [4.932217, 7.944782, 2.382464], [3.519299, 2.010448, 3.155589], [4.929102, 4.43052, 3.620532], [3.522457, 6.378956, 5.251181], [4.932375, 0.331489, 4.895391], [3.537276, 2.735287, 16.184392], [4.93413, 4.999137, 15.438331], [3.534706, -1.103983, 14.691916], [4.934517, 1.285324, 14.111574], [3.522575, 3.614666, 13.434561], [4.935759, 5.948487, 12.760768], [3.52138, -0.149321, 12.085404], [4.930838, 2.18741, 11.444769], [3.520947, 4.553148, 10.77401], [4.932225, 6.894369, 10.105723], [3.521001, 0.766788, 9.421689], [4.931797, 3.123929, 8.832685], [3.520458, 5.492985, 8.098433], [4.934105, 7.784364, 7.431127], [3.519991, 1.723151, 6.80248], [4.933115, 4.036481, 6.22279], [6.344692, 6.389809, 17.341034], [7.731543, 0.283996, 16.696973], [6.344692, 1.68353, 18.65167], [7.76289, 4.195086, 18.689529], [6.344692, -1.952353, 19.969776], [7.730172, 0.364705, 20.661706], [6.344692, 2.825979, 21.134505], [7.750585, 5.09318, 21.818655], [6.344692, 0.96729, 0.519603], [7.75463, 3.354658, 1.034202], [6.344692, 5.697665, 1.658999], [7.757167, 7.944782, 2.382464], [6.344692, 2.004534, 3.150769], [7.760283, 4.43052, 3.620532], [6.344692, 6.379544, 5.238385], [7.757009, 0.331489, 4.895391], [6.344692, 2.750688, 16.152775], [7.755255, 4.999137, 15.438331], [6.344692, -1.101585, 14.693746], [7.754868, 1.285324, 14.111574], [6.344692, 3.610112, 13.426889], [7.753626, 5.948487, 12.760768], [6.344692, -0.148785, 12.090033], [7.758546, 2.18741, 11.444769], [6.344692, 4.551381, 10.771289], [7.75716, 6.894369, 10.105723], [6.344692, 0.766096, 9.425007], [7.757588, 3.123929, 8.832685], [6.344692, 5.493334, 8.09949], [7.755279, 7.784364, 7.431127], [6.344692, 1.723928, 6.806383], [7.75627, 4.036481, 6.22279], [2.109264, -0.58333, 18.655069]]}}, {"cell": "Σ9(221) tilt boundary with one Ni", "site": "interstitial, with like sites only 2.80 Å apart, 8 neighbours at 2.32–2.56 Å and the next at 3.55", "energy_from_the_grain_eV": -0.567, "k_mesh": [6, 6, 2], "energy_eV": -57720.61675265087, "stress_GPa": [[0.396, -0.011, -0.0471], [-0.011, 0.4481, 0.2315], [-0.0471, 0.2315, -0.598]], "total_site_moment_bohr_magnetons": 0.0, "start_made_by": "relaxation in the learned potential PET-OMat", "start_angstrom": {"symbols": ["Al", "Al", "Al", "Al", "Al", "Al", "Al", "Al", "Al", "Al", "Al", "Al", "Al", "Al", "Al", "Al", "Al", "Al", "Al", "Al", "Al", "Al", "Al", "Al", "Al", "Al", "Al", "Al", "Al", "Al", "Al", "Al", "Al", "Al", "Al", "Al", "Al", "Al", "Al", "Al", "Al", "Al", "Al", "Al", "Al", "Al", "Al", "Al", "Al", "Al", "Al", "Al", "Al", "Al", "Al", "Al", "Al", "Al", "Al", "Al", "Al", "Al", "Al", "Al", "Al", "Al", "Al", "Al", "Al", "Al", "Al", "Al", "Al", "Al", "Al", "Al", "Al", "Al", "Al", "Al", "Al", "Al", "Al", "Al", "Al", "Al", "Al", "Al", "Al", "Al", "Al", "Al", "Al", "Al", "Al", "Al", "Ni"], "cell": [[8.470856, 0.0, 0.0], [0.0, 8.470856, 0.0], [0.0, -1.976533, 22.169873]], "positions": [[0.713874, 6.22507, 17.346225], [2.134136, 0.168329, 16.882495], [0.775734, 1.940351, 18.565219], [2.184427, 4.392353, 19.003795], [0.804204, -1.626921, 19.923138], [2.209112, 0.646561, 20.547191], [0.806774, 3.01051, 21.070014], [2.236358, 5.371071, 21.738835], [0.759633, 1.245221, 0.43511], [2.230014, 3.521344, 1.007565], [0.789901, 5.846858, 1.410429], [2.278993, 8.4101, 2.179889], [0.689138, 2.213597, 3.293748], [2.225279, 4.4388, 3.599784], [0.518608, 6.260016, 5.699966], [2.013389, 0.231955, 4.82453], [0.67682, 2.563677, 16.007621], [2.099475, 4.860512, 15.412448], [0.679494, -1.218396, 14.769205], [2.087528, 1.095764, 14.11907], [0.667338, 3.461295, 13.392622], [2.075126, 5.815998, 12.784256], [0.656159, -0.307578, 12.10171], [2.066883, 2.032319, 11.454341], [0.644656, 4.399371, 10.789249], [2.054831, 6.745578, 10.112686], [0.633706, 0.638024, 9.436396], [2.050321, 2.976239, 8.827443], [0.623057, 5.303426, 8.169512], [2.056644, 7.688152, 7.486828], [0.615159, 1.561654, 6.77936], [2.014685, 3.83402, 6.197149], [3.537862, 6.224924, 17.332368], [4.951335, 0.177427, 16.890206], [3.605231, 1.976269, 18.612291], [5.008486, 4.401434, 19.025173], [3.638703, -1.626445, 19.89414], [5.051788, 0.651321, 20.544235], [3.626495, 3.03927, 21.21132], [5.037474, 5.364999, 21.76479], [3.6757, 1.251117, 0.366804], [5.035821, 3.565239, 1.023718], [3.543986, 6.001025, 1.784585], [5.113324, 8.253626, 2.271426], [3.603533, 2.130512, 3.212219], [5.065681, 4.569031, 3.585179], [3.369015, 6.293286, 5.273012], [4.86227, 0.234567, 4.871117], [3.500131, 2.561575, 16.02617], [4.923729, 4.857414, 15.412944], [3.50349, -1.219176, 14.765826], [4.90837, 1.097115, 14.120317], [3.492206, 3.46233, 13.390932], [4.897392, 5.816066, 12.783231], [3.480395, -0.307061, 12.106142], [4.888034, 2.038621, 11.448712], [3.470449, 4.411774, 10.763826], [4.878275, 6.74246, 10.107293], [3.460853, 0.636074, 9.447416], [4.86747, 2.98902, 8.810628], [3.445992, 5.344993, 8.070583], [4.849398, 7.672079, 7.460912], [3.444304, 1.566282, 6.789942], [4.820112, 3.878263, 6.139836], [6.358808, 6.225635, 17.338879], [7.77281, 0.168588, 16.877249], [6.426665, 1.968745, 18.591909], [7.828216, 4.39334, 19.005172], [6.457221, -1.633163, 19.910649], [7.852664, 0.654156, 20.562607], [6.446704, 3.027884, 21.160363], [7.860164, 5.3631, 21.756829], [6.468017, 1.227424, 0.444888], [7.845551, 3.543284, 1.083837], [6.386106, 5.930897, 1.586697], [7.976425, 8.089132, 2.330379], [6.414051, 2.170377, 3.23141], [7.921757, 4.864481, 3.593555], [6.199338, 6.30684, 5.423753], [7.657317, 0.227069, 4.871562], [6.325188, 2.561201, 16.014266], [7.746573, 4.861412, 15.414076], [6.324169, -1.218979, 14.769233], [7.732258, 1.095283, 14.114778], [6.314438, 3.462582, 13.385617], [7.719826, 5.817681, 12.787685], [6.301279, -0.306706, 12.108191], [7.712478, 2.03554, 11.446114], [6.291956, 4.408929, 10.763262], [7.697042, 6.745835, 10.11994], [6.269342, 0.638319, 9.457443], [7.69033, 2.984574, 8.802771], [6.272365, 5.327875, 8.07351], [7.657736, 7.707725, 7.506987], [6.252746, 1.589452, 6.809528], [7.649425, 3.823994, 6.074951], [1.441419, 6.676325, 3.533948]]}, "relaxed_by_dft_angstrom": {"symbols": ["Al", "Al", "Al", "Al", "Al", "Al", "Al", "Al", "Al", "Al", "Al", "Al", "Al", "Al", "Al", "Al", "Al", "Al", "Al", "Al", "Al", "Al", "Al", "Al", "Al", "Al", "Al", "Al", "Al", "Al", "Al", "Al", "Al", "Al", "Al", "Al", "Al", "Al", "Al", "Al", "Al", "Al", "Al", "Al", "Al", "Al", "Al", "Al", "Al", "Al", "Al", "Al", "Al", "Al", "Al", "Al", "Al", "Al", "Al", "Al", "Al", "Al", "Al", "Al", "Al", "Al", "Al", "Al", "Al", "Al", "Al", "Al", "Al", "Al", "Al", "Al", "Al", "Al", "Al", "Al", "Al", "Al", "Al", "Al", "Al", "Al", "Al", "Al", "Al", "Al", "Al", "Al", "Al", "Al", "Al", "Al", "Ni"], "cell": [[8.470856, 0.0, 0.0], [0.0, 8.470856, 0.0], [0.0, -1.976533, 22.169873]], "positions": [[0.696549, 6.176547, 17.322187], [2.108958, 0.124803, 16.923136], [0.737984, 2.011982, 18.572173], [2.134928, 4.453857, 19.029677], [0.755934, -1.496593, 19.855334], [2.1593, 0.761506, 20.562568], [0.744083, 3.098944, 21.118784], [2.172515, 5.482153, 21.695449], [0.748487, 1.383459, 0.381587], [2.170485, 3.654377, 1.114121], [0.742307, 6.051156, 1.428571], [2.171446, 8.427701, 2.201306], [0.720331, 2.444373, 3.644614], [2.130464, 4.922338, 3.568888], [0.71719, 6.143668, 5.680922], [2.125718, 0.085642, 4.863046], [0.679277, 2.483438, 15.985005], [2.096535, 4.78904, 15.405564], [0.684676, -1.278234, 14.768859], [2.094436, 1.018084, 14.108228], [0.685808, 3.383759, 13.3809], [2.097736, 5.739935, 12.784175], [0.686633, -0.385262, 12.095834], [2.100017, 1.953553, 11.434298], [0.689626, 4.311511, 10.780749], [2.104012, 6.657361, 10.125097], [0.695289, 0.55252, 9.432581], [2.110006, 2.883621, 8.775867], [0.700097, 5.198285, 8.163755], [2.131714, 7.604782, 7.513858], [0.705699, 1.507728, 6.737018], [2.138632, 3.768779, 6.046417], [3.520963, 6.176927, 17.315696], [4.931003, 0.126352, 16.931708], [3.558482, 2.031387, 18.582753], [4.961255, 4.462981, 19.039148], [3.576877, -1.494423, 19.843456], [4.980919, 0.761943, 20.543492], [3.57052, 3.106578, 21.162709], [4.983059, 5.485164, 21.692251], [3.576433, 1.369675, 0.390512], [4.985769, 3.640447, 1.067951], [3.591714, 6.090052, 1.556944], [4.980401, 8.409145, 2.233743], [3.531576, 2.273666, 3.484316], [4.965808, 4.777399, 3.560916], [3.573356, 6.197927, 5.502581], [4.94646, 0.101197, 4.863602], [3.502551, 2.481028, 15.986785], [4.9212, 4.787938, 15.40267], [3.50904, -1.279133, 14.770021], [4.919058, 1.017929, 14.107243], [3.508705, 3.384445, 13.375791], [4.921112, 5.740601, 12.781894], [3.510197, -0.385267, 12.102814], [4.924814, 1.955306, 11.435162], [3.511903, 4.317484, 10.76444], [4.927585, 6.655725, 10.12078], [3.522533, 0.555438, 9.447749], [4.933485, 2.888639, 8.780307], [3.524747, 5.219049, 8.10873], [4.938282, 7.600723, 7.512591], [3.52901, 1.494071, 6.765017], [4.938536, 3.744582, 6.065624], [6.345532, 6.176337, 17.314917], [7.752407, 0.12542, 16.92221], [6.388446, 2.031508, 18.582327], [7.786433, 4.453591, 19.033608], [6.401971, -1.492866, 19.840523], [7.801395, 0.761497, 20.56099], [6.39093, 3.106497, 21.16858], [7.793871, 5.487266, 21.692122], [6.383238, 1.368832, 0.383057], [7.799683, 3.642531, 1.122467], [6.369221, 6.092139, 1.550179], [7.783717, 8.450289, 2.194287], [6.374828, 2.275008, 3.507891], [7.786516, 4.9155, 3.570441], [6.335017, 6.20835, 5.510124], [7.775176, 0.082008, 4.852472], [6.326496, 2.480299, 15.985781], [7.745933, 4.788655, 15.404441], [6.330866, -1.279157, 14.769966], [7.742747, 1.018474, 14.10752], [6.333803, 3.385141, 13.374403], [7.745037, 5.740469, 12.782863], [6.335466, -0.38584, 12.101672], [7.74809, 1.954099, 11.433095], [6.338225, 4.318002, 10.762392], [7.749742, 6.655893, 10.121642], [6.340745, 0.554386, 9.445043], [7.75492, 2.885467, 8.773903], [6.341864, 5.217615, 8.101209], [7.750109, 7.603813, 7.507982], [6.352802, 1.493199, 6.762499], [7.745821, 3.76736, 6.046316], [0.733868, 7.047965, 3.540275]]}}, {"cell": "Σ9(221) tilt boundary with one Ni", "site": "interstitial, with like sites only 2.82 Å apart, 9 neighbours at 2.33–2.83 Å and the next at 3.55", "energy_from_the_grain_eV": -0.387, "k_mesh": [6, 6, 2], "energy_eV": -57720.43641675011, "stress_GPa": [[0.4661, -0.0569, 0.4636], [-0.0569, -0.0003, -0.0594], [0.4636, -0.0594, -0.6095]], "total_site_moment_bohr_magnetons": 0.0, "start_made_by": "relaxation in the learned potential PET-OMat", "start_angstrom": {"symbols": ["Al", "Al", "Al", "Al", "Al", "Al", "Al", "Al", "Al", "Al", "Al", "Al", "Al", "Al", "Al", "Al", "Al", "Al", "Al", "Al", "Al", "Al", "Al", "Al", "Al", "Al", "Al", "Al", "Al", "Al", "Al", "Al", "Al", "Al", "Al", "Al", "Al", "Al", "Al", "Al", "Al", "Al", "Al", "Al", "Al", "Al", "Al", "Al", "Al", "Al", "Al", "Al", "Al", "Al", "Al", "Al", "Al", "Al", "Al", "Al", "Al", "Al", "Al", "Al", "Al", "Al", "Al", "Al", "Al", "Al", "Al", "Al", "Al", "Al", "Al", "Al", "Al", "Al", "Al", "Al", "Al", "Al", "Al", "Al", "Al", "Al", "Al", "Al", "Al", "Al", "Al", "Al", "Al", "Al", "Al", "Al", "Ni"], "cell": [[8.470856, 0.0, 0.0], [0.0, 8.470856, 0.0], [0.0, -1.976533, 22.169873]], "positions": [[0.957951, 5.980242, 17.350764], [2.135697, 0.137181, 16.901215], [0.50703, 1.856079, 18.639182], [1.841658, 4.321136, 19.356849], [0.496108, -1.6476, 19.848667], [1.959358, 0.637339, 20.564529], [0.521418, 2.945548, 21.244353], [1.951695, 5.349283, 21.845087], [0.560672, 1.179845, 0.425193], [1.975005, 3.498375, 1.045114], [0.56962, 5.90475, 1.65873], [1.968528, 8.193203, 2.309551], [0.62289, 2.134362, 3.21594], [2.025687, 4.566294, 3.598133], [0.700237, 6.317149, 5.336859], [2.123636, 0.26199, 4.874798], [0.985356, 2.774651, 16.188125], [2.245974, 4.983834, 15.166926], [0.805716, -1.201355, 14.79246], [2.178993, 1.11549, 14.136532], [0.812238, 3.466592, 13.401668], [2.224317, 5.871507, 12.667223], [0.797385, -0.282746, 12.090807], [2.204908, 2.052576, 11.44745], [0.787826, 4.425545, 10.7535], [2.194694, 6.783362, 10.06234], [0.775931, 0.657527, 9.418147], [2.182642, 3.011652, 8.814316], [0.760128, 5.370266, 8.072966], [2.164956, 7.697212, 7.432823], [0.741497, 1.616925, 6.793425], [2.167758, 3.904107, 6.166304], [3.736574, 6.444085, 17.396328], [5.0556, 0.221453, 16.804621], [3.351163, 2.014265, 18.535494], [4.777141, 4.399105, 19.014952], [3.317575, -1.630225, 19.987113], [4.768111, 0.641284, 20.543844], [3.391399, 2.968883, 21.218067], [4.780027, 5.31231, 21.767614], [3.39035, 1.19234, 0.459592], [4.803604, 3.500435, 1.043933], [3.396197, 5.903238, 1.647246], [4.796801, 8.17896, 2.290322], [3.450131, 2.136014, 3.232431], [4.848463, 4.569037, 3.597642], [3.523389, 6.31579, 5.33671], [4.948907, 0.256176, 4.867468], [3.731983, 2.410586, 15.907674], [4.996143, 4.828934, 15.575986], [3.651212, -1.167378, 14.733903], [5.100552, 1.09749, 14.041382], [3.660193, 3.463655, 13.34721], [5.04322, 5.818856, 12.807537], [3.627139, -0.273896, 12.087052], [5.043141, 2.056981, 11.416147], [3.618175, 4.434285, 10.742421], [5.020043, 6.7696, 10.105878], [3.602863, 0.659319, 9.421997], [5.007591, 3.013163, 8.802799], [3.585801, 5.372838, 8.070488], [4.988783, 7.694365, 7.443051], [3.569011, 1.617038, 6.792864], [4.992571, 3.906237, 6.162806], [6.563228, 6.286249, 17.343872], [7.854709, 0.169017, 16.801857], [6.213913, 1.929916, 18.616007], [7.570943, 4.328249, 19.058581], [6.128217, -1.678637, 19.897032], [7.575862, 0.592058, 20.60344], [6.194396, 2.98752, 21.191614], [7.605274, 5.328371, 21.755752], [6.197334, 1.176847, 0.433049], [7.611603, 3.492222, 1.069401], [6.224547, 5.899535, 1.642633], [7.613634, 8.187347, 2.28191], [6.270195, 2.133514, 3.220482], [7.670115, 4.570261, 3.606967], [6.346761, 6.318757, 5.33658], [7.772081, 0.260044, 4.864164], [6.580748, 2.561489, 16.037961], [7.845197, 4.888207, 15.379665], [6.459459, -1.232813, 14.74661], [7.889932, 1.126855, 14.120335], [6.459906, 3.480221, 13.405807], [7.872809, 5.829218, 12.764083], [6.46749, -0.295238, 12.081336], [7.853595, 2.05895, 11.433414], [6.438288, 4.432537, 10.760073], [7.845041, 6.767796, 10.090121], [6.42699, 0.652604, 9.417945], [7.827599, 3.012574, 8.809463], [6.406878, 5.371878, 8.076864], [7.810529, 7.694393, 7.438732], [6.390796, 1.615954, 6.789754], [7.81503, 3.905764, 6.168114], [2.986531, 4.180966, 17.275493]]}, "relaxed_by_dft_angstrom": {"symbols": ["Al", "Al", "Al", "Al", "Al", "Al", "Al", "Al", "Al", "Al", "Al", "Al", "Al", "Al", "Al", "Al", "Al", "Al", "Al", "Al", "Al", "Al", "Al", "Al", "Al", "Al", "Al", "Al", "Al", "Al", "Al", "Al", "Al", "Al", "Al", "Al", "Al", "Al", "Al", "Al", "Al", "Al", "Al", "Al", "Al", "Al", "Al", "Al", "Al", "Al", "Al", "Al", "Al", "Al", "Al", "Al", "Al", "Al", "Al", "Al", "Al", "Al", "Al", "Al", "Al", "Al", "Al", "Al", "Al", "Al", "Al", "Al", "Al", "Al", "Al", "Al", "Al", "Al", "Al", "Al", "Al", "Al", "Al", "Al", "Al", "Al", "Al", "Al", "Al", "Al", "Al", "Al", "Al", "Al", "Al", "Al", "Ni"], "cell": [[8.470856, 0.0, 0.0], [0.0, 8.470856, 0.0], [0.0, -1.976533, 22.169873]], "positions": [[0.936221, 6.022092, 17.347995], [2.167492, 0.138718, 16.882191], [0.52136, 1.910702, 18.635705], [1.832323, 4.358633, 19.345316], [0.481155, -1.652308, 19.867337], [1.949605, 0.632559, 20.564629], [0.512918, 2.952338, 21.254175], [1.943594, 5.344562, 21.849337], [0.553457, 1.184682, 0.429104], [1.972266, 3.497169, 1.047261], [0.559747, 5.900227, 1.673661], [1.958059, 8.193518, 2.311035], [0.609571, 2.128391, 3.217359], [2.016339, 4.553956, 3.602987], [0.709518, 6.315079, 5.333213], [2.127176, 0.257889, 4.876048], [0.982345, 2.717222, 16.131112], [2.252907, 4.954484, 15.210378], [0.812821, -1.204457, 14.775789], [2.208919, 1.117372, 14.12421], [0.816615, 3.476889, 13.387829], [2.228375, 5.865653, 12.692765], [0.809326, -0.280126, 12.087654], [2.212629, 2.058086, 11.437322], [0.79441, 4.434217, 10.749099], [2.200099, 6.78201, 10.068657], [0.778886, 0.656342, 9.417668], [2.184772, 3.012522, 8.812363], [0.763791, 5.372231, 8.072747], [2.164088, 7.695677, 7.431798], [0.744166, 1.617052, 6.790809], [2.173112, 3.906381, 6.171038], [3.730625, 6.405606, 17.368461], [5.062368, 0.208826, 16.824947], [3.356815, 2.003971, 18.559594], [4.74827, 4.393498, 19.029436], [3.308582, -1.640643, 19.962142], [4.766913, 0.627731, 20.556391], [3.376872, 2.971852, 21.241325], [4.766545, 5.319424, 21.778027], [3.3795, 1.189865, 0.450861], [4.80084, 3.497699, 1.0446], [3.388438, 5.903047, 1.667689], [4.784914, 8.185768, 2.289713], [3.436246, 2.129813, 3.226691], [4.84111, 4.555071, 3.601416], [3.533326, 6.312985, 5.327476], [4.949997, 0.255791, 4.866444], [3.756285, 2.435175, 15.926], [5.020159, 4.839039, 15.512394], [3.656708, -1.17624, 14.728561], [5.102367, 1.099316, 14.060451], [3.661071, 3.470032, 13.343612], [5.052068, 5.831569, 12.782344], [3.63893, -0.273851, 12.08205], [5.047144, 2.058897, 11.419206], [3.622686, 4.440129, 10.741263], [5.026924, 6.773918, 10.095906], [3.603171, 0.659978, 9.419244], [5.008597, 3.014838, 8.804762], [3.58896, 5.37358, 8.068918], [4.986854, 7.695013, 7.43747], [3.570726, 1.617917, 6.790065], [4.999177, 3.906265, 6.164843], [6.552322, 6.271405, 17.336558], [7.864991, 0.169154, 16.837607], [6.212808, 1.937171, 18.621917], [7.554776, 4.3439, 19.067517], [6.120129, -1.678391, 19.898446], [7.578589, 0.601619, 20.590093], [6.183655, 2.98838, 21.203073], [7.591185, 5.3269, 21.769064], [6.192459, 1.180607, 0.432908], [7.611499, 3.493506, 1.067546], [6.213839, 5.900503, 1.653875], [7.607153, 8.188678, 2.281136], [6.257034, 2.120626, 3.215184], [7.658698, 4.55561, 3.608328], [6.354647, 6.31384, 5.332235], [7.774032, 0.257089, 4.864924], [6.595054, 2.571615, 16.045831], [7.866961, 4.886439, 15.368675], [6.469371, -1.21931, 14.742633], [7.896408, 1.126903, 14.118232], [6.462723, 3.480698, 13.391436], [7.873038, 5.83625, 12.756066], [6.472693, -0.289302, 12.080176], [7.85969, 2.060828, 11.431985], [6.444167, 4.437421, 10.756814], [7.851665, 6.772928, 10.087283], [6.429772, 0.654374, 9.417708], [7.830075, 3.012716, 8.810315], [6.411954, 5.372075, 8.074505], [7.810586, 7.695788, 7.437093], [6.392719, 1.615906, 6.789177], [7.819535, 3.904864, 6.16872], [2.945515, 4.143743, 17.313708]]}}, {"cell": "Σ9(221) tilt boundary with one Ni", "site": "in place of one Al, with the grains slid, 10 neighbours at 2.45–2.77 Å and the next at 3.89", "energy_from_the_grain_eV": -0.359, "k_mesh": [6, 6, 2], "energy_eV": -57179.96724222773, "stress_GPa": [[1.3003, -0.0, -0.0], [-0.0, 0.9656, -0.3445], [-0.0, -0.3445, 0.8281]], "total_site_moment_bohr_magnetons": 0.0, "start_made_by": "relaxation in the learned potential PET-OMat", "start_angstrom": {"symbols": ["Al", "Al", "Al", "Al", "Al", "Al", "Al", "Al", "Al", "Al", "Al", "Al", "Al", "Al", "Al", "Al", "Al", "Al", "Al", "Al", "Al", "Al", "Al", "Al", "Al", "Al", "Al", "Al", "Al", "Al", "Al", "Ni", "Al", "Al", "Al", "Al", "Al", "Al", "Al", "Al", "Al", "Al", "Al", "Al", "Al", "Al", "Al", "Al", "Al", "Al", "Al", "Al", "Al", "Al", "Al", "Al", "Al", "Al", "Al", "Al", "Al", "Al", "Al", "Al", "Al", "Al", "Al", "Al", "Al", "Al", "Al", "Al", "Al", "Al", "Al", "Al", "Al", "Al", "Al", "Al", "Al", "Al", "Al", "Al", "Al", "Al", "Al", "Al", "Al", "Al", "Al", "Al", "Al", "Al", "Al", "Al"], "cell": [[8.470856, 0.0, 0.0], [0.0, 8.470856, 0.0], [0.0, -1.976533, 22.169873]], "positions": [[0.697846, 6.74412, 17.470061], [2.109734, 0.545355, 16.747884], [0.699077, 1.868118, 18.734001], [2.109734, 4.294207, 18.291556], [0.701196, -2.478717, 20.039968], [2.109734, -0.02556, 20.385484], [0.702518, 2.296064, 21.371905], [2.109734, 4.580058, 21.993312], [0.704722, 0.493899, 0.431035], [2.109734, 2.815903, 1.097517], [0.72169, 5.126664, 1.967174], [2.109734, 7.48227, 2.442598], [0.7034, 1.457789, 3.070726], [2.109734, 3.669809, 4.053922], [0.752656, 6.088001, 4.803593], [2.109734, 0.062611, 4.965404], [0.698677, 2.958034, 16.12707], [2.109734, 5.306251, 15.517126], [0.701286, -0.83785, 14.753771], [2.109734, 1.54643, 14.125893], [0.700066, 3.914689, 13.476655], [2.109734, 6.219603, 12.772335], [0.703498, 0.159326, 12.11715], [2.109734, 2.534811, 11.460064], [0.708631, 4.837633, 10.689456], [2.109734, 7.209435, 10.145535], [0.701482, 1.180956, 9.446962], [2.109734, 3.439537, 8.603167], [0.75071, 5.854049, 8.012011], [2.109734, 8.269676, 7.578771], [0.743061, 2.100625, 6.405773], [2.109734, 4.456494, 6.34948], [3.521622, 6.74412, 17.470061], [4.932077, 0.542633, 16.748831], [3.520391, 1.868118, 18.734001], [4.932312, 4.295534, 18.289715], [3.518272, -2.478717, 20.039968], [4.932777, -0.031752, 20.361048], [3.51695, 2.296064, 21.371905], [4.924517, 4.582069, 21.979376], [3.514746, 0.493899, 0.431035], [4.930525, 2.80373, 1.054262], [3.497778, 5.126664, 1.967174], [4.916851, 7.493135, 2.410262], [3.516068, 1.457789, 3.070726], [4.955026, 3.688619, 3.75583], [3.466812, 6.088001, 4.803593], [4.927402, 0.03064, 4.971928], [3.520791, 2.958034, 16.12707], [4.932236, 5.304579, 15.514367], [3.518182, -0.83785, 14.753771], [4.932097, 1.541207, 14.134688], [3.519402, 3.914689, 13.476655], [4.926017, 6.22549, 12.790931], [3.51597, 0.159326, 12.11715], [4.931871, 2.525559, 11.483238], [3.510837, 4.837633, 10.689456], [4.919823, 7.20775, 10.179882], [3.517986, 1.180956, 9.446962], [4.948023, 3.409773, 8.772428], [3.468758, 5.854049, 8.012011], [4.915306, 8.180276, 7.58236], [3.476407, 2.100625, 6.405773], [4.90258, 4.389387, 6.281478], [6.345162, 6.742198, 17.470079], [7.758247, 0.542633, 16.748831], [6.345162, 1.868188, 18.725117], [7.758012, 4.295534, 18.289715], [6.345162, -2.48161, 20.042404], [7.757547, -0.031752, 20.361048], [6.345162, 2.297763, 21.351816], [7.765807, 4.582069, 21.979376], [6.345162, 0.488181, 0.429966], [7.759799, 2.80373, 1.054262], [6.345162, 5.161099, 1.861196], [7.773473, 7.493135, 2.410262], [6.345162, 1.420555, 3.052211], [7.735298, 3.688619, 3.75583], [6.345162, 6.102664, 4.626624], [7.762922, 0.03064, 4.971928], [6.345162, 2.957175, 16.128272], [7.758088, 5.304579, 15.514367], [6.345162, -0.839503, 14.752964], [7.758227, 1.541207, 14.134688], [6.345162, 3.912, 13.486071], [7.764307, 6.22549, 12.790931], [6.345162, 0.157972, 12.119495], [7.758453, 2.525559, 11.483238], [6.345162, 4.85392, 10.763372], [7.770501, 7.20775, 10.179882], [6.345162, 1.129991, 9.457024], [7.742301, 3.409773, 8.772428], [6.345162, 5.847042, 8.125738], [7.775018, 8.180276, 7.58236], [6.345162, 1.973287, 6.526834], [7.787744, 4.389387, 6.281478]]}, "relaxed_by_dft_angstrom": {"symbols": ["Al", "Al", "Al", "Al", "Al", "Al", "Al", "Al", "Al", "Al", "Al", "Al", "Al", "Al", "Al", "Al", "Al", "Al", "Al", "Al", "Al", "Al", "Al", "Al", "Al", "Al", "Al", "Al", "Al", "Al", "Al", "Ni", "Al", "Al", "Al", "Al", "Al", "Al", "Al", "Al", "Al", "Al", "Al", "Al", "Al", "Al", "Al", "Al", "Al", "Al", "Al", "Al", "Al", "Al", "Al", "Al", "Al", "Al", "Al", "Al", "Al", "Al", "Al", "Al", "Al", "Al", "Al", "Al", "Al", "Al", "Al", "Al", "Al", "Al", "Al", "Al", "Al", "Al", "Al", "Al", "Al", "Al", "Al", "Al", "Al", "Al", "Al", "Al", "Al", "Al", "Al", "Al", "Al", "Al", "Al", "Al"], "cell": [[8.470856, 0.0, 0.0], [0.0, 8.470856, 0.0], [0.0, -1.976533, 22.169873]], "positions": [[0.699561, 6.740365, 17.451935], [2.109734, 0.559336, 16.798173], [0.698732, 1.889695, 18.751053], [2.109734, 4.309978, 18.229764], [0.702745, -2.495579, 20.02604], [2.109734, -0.055427, 20.413021], [0.703579, 2.302348, 21.377757], [2.109734, 4.587713, 21.993326], [0.702271, 0.488265, 0.43224], [2.109734, 2.81235, 1.079176], [0.719232, 5.137178, 1.943079], [2.109734, 7.487997, 2.454894], [0.701204, 1.434555, 3.084262], [2.109734, 3.644136, 4.037142], [0.749864, 6.106729, 4.704398], [2.109734, 0.096796, 4.978387], [0.698519, 2.948183, 16.133583], [2.109734, 5.290394, 15.504762], [0.701134, -0.82418, 14.76526], [2.109734, 1.542463, 14.137994], [0.699748, 3.906524, 13.465398], [2.109734, 6.233686, 12.782723], [0.701866, 0.15353, 12.116723], [2.109734, 2.517456, 11.455083], [0.707743, 4.849013, 10.721088], [2.109734, 7.219601, 10.142593], [0.700818, 1.162724, 9.438964], [2.109734, 3.443906, 8.631527], [0.749344, 5.837279, 8.04105], [2.109734, 8.244355, 7.571384], [0.739549, 2.128597, 6.444488], [2.109734, 4.474236, 6.341163], [3.519907, 6.740365, 17.451935], [4.931942, 0.556372, 16.798754], [3.520736, 1.889695, 18.751053], [4.930686, 4.30959, 18.231268], [3.516723, -2.495579, 20.02604], [4.931684, -0.065933, 20.390292], [3.515889, 2.302348, 21.377757], [4.92574, 4.589834, 21.977465], [3.517197, 0.488265, 0.43224], [4.933965, 2.803109, 1.033172], [3.500236, 5.137178, 1.943079], [4.920372, 7.48852, 2.433846], [3.518264, 1.434555, 3.084262], [4.95515, 3.665477, 3.735781], [3.469604, 6.106729, 4.704398], [4.932675, 0.068578, 4.989152], [3.520949, 2.948183, 16.133583], [4.932, 5.288757, 15.50612], [3.518334, -0.82418, 14.76526], [4.930369, 1.537061, 14.146207], [3.51972, 3.906524, 13.465398], [4.928197, 6.238868, 12.798658], [3.517602, 0.15353, 12.116723], [4.932573, 2.507558, 11.475547], [3.511725, 4.849013, 10.721088], [4.923048, 7.20952, 10.164771], [3.51865, 1.162724, 9.438964], [4.945289, 3.415966, 8.791319], [3.470124, 5.837279, 8.04105], [4.918452, 8.156209, 7.575771], [3.479919, 2.128597, 6.444488], [4.880517, 4.417289, 6.266322], [6.345162, 6.739644, 17.450091], [7.758382, 0.556372, 16.798754], [6.345162, 1.890155, 18.744139], [7.759638, 4.30959, 18.231268], [6.345162, -2.505165, 20.026281], [7.75864, -0.065933, 20.390292], [6.345162, 2.307663, 21.357419], [7.764584, 4.589834, 21.977465], [6.345162, 0.481303, 0.425467], [7.756359, 2.803109, 1.033172], [6.345162, 5.166359, 1.854805], [7.769952, 7.48852, 2.433846], [6.345162, 1.396938, 3.053746], [7.735174, 3.665477, 3.735781], [6.345162, 6.115255, 4.576758], [7.757649, 0.068578, 4.989152], [6.345162, 2.947408, 16.139726], [7.758324, 5.288757, 15.50612], [6.345162, -0.827374, 14.765386], [7.759955, 1.537061, 14.146207], [6.345162, 3.906756, 13.474017], [7.762127, 6.238868, 12.798658], [6.345162, 0.148224, 12.119121], [7.757751, 2.507558, 11.475547], [6.345162, 4.859141, 10.773502], [7.767276, 7.20952, 10.164771], [6.345162, 1.113952, 9.454295], [7.745035, 3.415966, 8.791319], [6.345162, 5.830124, 8.123792], [7.771872, 8.156209, 7.575771], [6.345162, 2.018508, 6.591919], [7.809807, 4.417289, 6.266322]]}}, {"cell": "clean Σ5(100) twist boundary", "dft_version": "0.2.0", "k_mesh": [6, 6, 3], "energy_eV": -54036.166328164334, "stress_GPa": [[-0.0822, -0.0, -0.0], [-0.0, -0.0822, -0.0], [-0.0, -0.0, 0.0607]], "total_site_moment_bohr_magnetons": 0.0, "start_made_by": "relaxation in the learned potential PET-OMat", "start_angstrom": {"symbols": ["Al", "Al", "Al", "Al", "Al", "Al", "Al", "Al", "Al", "Al", "Al", "Al", "Al", "Al", "Al", "Al", "Al", "Al", "Al", "Al", "Al", "Al", "Al", "Al", "Al", "Al", "Al", "Al", "Al", "Al", "Al", "Al", "Al", "Al", "Al", "Al", "Al", "Al", "Al", "Al", "Al", "Al", "Al", "Al", "Al", "Al", "Al", "Al", "Al", "Al", "Al", "Al", "Al", "Al", "Al", "Al", "Al", "Al", "Al", "Al", "Al", "Al", "Al", "Al", "Al", "Al", "Al", "Al", "Al", "Al", "Al", "Al", "Al", "Al", "Al", "Al", "Al", "Al", "Al", "Al", "Al", "Al", "Al", "Al", "Al", "Al", "Al", "Al", "Al", "Al", "Al", "Al", "Al", "Al", "Al", "Al", "Al", "Al", "Al", "Al"], "cell": [[8.470856, -2.823619, 0.0], [2.823619, 8.470856, 0.0], [0.0, 0.0, 20.58118]], "positions": [[8.517348, 2.844556, 16.66995], [2.781932, 2.82742, 16.66995], [2.834589, 5.615518, 16.66995], [8.473259, -2.81125, 16.311256], [8.464691, 0.056458, 16.66995], [9.920621, 4.264508, 18.564726], [4.254542, 4.212245, 18.564726], [7.044739, 1.459731, 18.564726], [1.37866, 1.407468, 18.564726], [9.885069, 1.424179, 18.669781], [8.473259, -2.81125, 0.010575], [8.441166, 0.01329, 0.010575], [8.47418, 2.868081, 0.010575], [2.8251, 2.803895, 0.010575], [2.858114, 5.658686, 0.010575], [1.37866, 1.407468, 2.037605], [9.885069, 1.424179, 1.93255], [9.920621, 4.264508, 2.037605], [4.254542, 4.212245, 2.037605], [7.044739, 1.459731, 2.037605], [2.781932, 2.82742, 3.932381], [2.834589, 5.615518, 3.932381], [5.64964, 2.835988, 4.291075], [8.464691, 0.056458, 3.932381], [8.517348, 2.844556, 3.932381], [3.141691, 6.536823, 14.222971], [8.15759, -0.864847, 14.222971], [7.596043, 3.151658, 14.222971], [9.885069, 1.424179, 14.581665], [3.703238, 2.520319, 14.222971], [7.943236, 1.160232, 12.328196], [1.678159, 2.305965, 12.328196], [9.621122, 3.366012, 12.328196], [3.356045, 4.511744, 12.328196], [5.64964, 2.835988, 12.22314], [9.885069, 1.424179, 10.301166], [3.654588, 2.527399, 10.301166], [3.13461, 6.488174, 10.301166], [8.16467, -0.816198, 10.301166], [7.644692, 3.144577, 10.301166], [3.356045, 4.511744, 8.274135], [8.473259, -2.81125, 8.379191], [7.943236, 1.160232, 8.274135], [1.678159, 2.305965, 8.274135], [9.621122, 3.366012, 8.274135], [8.15759, -0.864847, 6.37936], [7.596043, 3.151658, 6.37936], [9.885069, 1.424179, 6.020666], [3.703238, 2.520319, 6.37936], [3.141691, 6.536823, 6.37936], [2.870111, 0.020937, 16.66995], [8.42917, 5.651039, 16.66995], [5.658208, -0.03172, 16.66995], [5.64964, 2.835988, 16.311256], [5.641073, 5.703696, 16.66995], [4.273384, 1.44089, 18.564726], [7.078161, -1.434993, 18.564726], [4.22112, 7.106969, 18.564726], [7.025897, 4.231086, 18.564726], [4.237831, -1.39944, 18.669781], [5.64964, 2.835988, 0.010575], [5.617548, 5.660528, 0.010575], [2.826943, 0.044462, 0.010575], [8.472338, 5.627514, 0.010575], [5.681733, 0.011448, 0.010575], [7.025897, 4.231086, 2.037605], [4.237831, -1.39944, 1.93255], [4.273384, 1.44089, 2.037605], [7.078161, -1.434993, 2.037605], [4.22112, 7.106969, 2.037605], [8.42917, 5.651039, 3.932381], [5.658208, -0.03172, 3.932381], [0.002403, 0.012369, 4.291075], [5.641073, 5.703696, 3.932381], [2.870111, 0.020937, 3.932381], [5.96531, 0.889586, 14.222971], [5.333971, 4.782391, 14.222971], [1.948805, 0.328039, 14.222971], [4.237831, -1.39944, 14.581665], [9.350475, 5.343937, 14.222971], [5.119617, 6.80747, 12.328196], [7.325396, 5.129583, 12.328196], [3.973885, 0.542393, 12.328196], [6.179664, -1.135494, 12.328196], [0.002403, 0.012369, 12.22314], [4.237831, -1.39944, 10.301166], [9.301826, 5.351018, 10.301166], [5.958229, 0.840936, 10.301166], [5.341052, 4.83104, 10.301166], [1.997455, 0.320958, 10.301166], [6.179664, -1.135494, 8.274135], [5.64964, 2.835988, 8.379191], [5.119617, 6.80747, 8.274135], [7.325396, 5.129583, 8.274135], [3.973885, 0.542393, 8.274135], [5.333971, 4.782391, 6.37936], [1.948805, 0.328039, 6.37936], [4.237831, -1.39944, 6.020666], [9.350475, 5.343937, 6.37936], [5.96531, 0.889586, 6.37936]]}, "relaxed_by_dft_angstrom": {"symbols": ["Al", "Al", "Al", "Al", "Al", "Al", "Al", "Al", "Al", "Al", "Al", "Al", "Al", "Al", "Al", "Al", "Al", "Al", "Al", "Al", "Al", "Al", "Al", "Al", "Al", "Al", "Al", "Al", "Al", "Al", "Al", "Al", "Al", "Al", "Al", "Al", "Al", "Al", "Al", "Al", "Al", "Al", "Al", "Al", "Al", "Al", "Al", "Al", "Al", "Al", "Al", "Al", "Al", "Al", "Al", "Al", "Al", "Al", "Al", "Al", "Al", "Al", "Al", "Al", "Al", "Al", "Al", "Al", "Al", "Al", "Al", "Al", "Al", "Al", "Al", "Al", "Al", "Al", "Al", "Al", "Al", "Al", "Al", "Al", "Al", "Al", "Al", "Al", "Al", "Al", "Al", "Al", "Al", "Al", "Al", "Al", "Al", "Al", "Al", "Al"], "cell": [[8.470856, -2.823619, 0.0], [2.823619, 8.470856, 0.0], [0.0, 0.0, 20.58118]], "positions": [[8.516892, 2.835387, 16.662314], [2.782389, 2.836589, 16.662314], [2.825421, 5.615974, 16.662314], [8.473259, -2.811249, 16.359196], [8.47386, 0.056002, 16.662314], [9.909725, 4.260943, 18.573908], [4.250977, 4.223141, 18.573908], [7.048304, 1.448835, 18.573908], [1.389556, 1.411033, 18.573908], [9.885068, 1.424179, 18.658242], [8.473259, -2.811249, 0.010576], [8.453695, 0.012795, 0.010576], [8.473685, 2.855552, 0.010576], [2.825596, 2.816424, 0.010576], [2.845586, 5.659181, 0.010576], [1.389556, 1.411033, 2.028423], [9.885068, 1.424179, 1.944089], [9.909725, 4.260943, 2.028423], [4.250977, 4.223141, 2.028423], [7.048304, 1.448835, 2.028423], [2.782389, 2.836589, 3.940017], [2.825421, 5.615974, 3.940017], [5.64964, 2.835988, 4.243135], [8.47386, 0.056002, 3.940017], [8.516892, 2.835387, 3.940017], [3.134082, 6.541959, 14.230607], [8.165199, -0.869983, 14.230607], [7.590907, 3.144048, 14.230607], [9.885068, 1.424179, 14.533725], [3.708374, 2.527928, 14.230607], [7.933846, 1.153654, 12.319013], [1.684737, 2.296575, 12.319013], [9.614544, 3.375401, 12.319013], [3.365435, 4.518322, 12.319013], [5.64964, 2.835988, 12.234679], [9.885068, 1.424179, 10.301166], [3.66171, 2.53772, 10.301166], [3.12429, 6.495295, 10.301166], [8.174991, -0.823319, 10.301166], [7.637571, 3.134256, 10.301166], [3.365435, 4.518322, 8.283318], [8.473259, -2.811249, 8.367652], [7.933846, 1.153654, 8.283318], [1.684737, 2.296575, 8.283318], [9.614544, 3.375401, 8.283318], [8.165199, -0.869983, 6.371724], [7.590907, 3.144048, 6.371724], [9.885068, 1.424179, 6.068606], [3.708374, 2.527928, 6.371724], [3.134082, 6.541959, 6.371724], [2.869654, 0.011768, 16.662314], [8.429627, 5.660208, 16.662314], [5.649039, -0.031263, 16.662314], [5.64964, 2.835988, 16.359196], [5.650242, 5.703239, 16.662314], [4.262487, 1.437325, 18.573908], [7.074596, -1.424096, 18.573908], [4.224685, 7.096072, 18.573908], [7.036793, 4.234651, 18.573908], [4.237831, -1.39944, 18.658242], [5.64964, 2.835988, 0.010576], [5.630077, 5.660033, 0.010576], [2.826447, 0.031933, 0.010576], [8.472833, 5.640043, 0.010576], [5.669204, 0.011943, 0.010576], [7.036793, 4.234651, 2.028423], [4.237831, -1.39944, 1.944089], [4.262487, 1.437325, 2.028423], [7.074596, -1.424096, 2.028423], [4.224685, 7.096072, 2.028423], [8.429627, 5.660208, 3.940017], [5.649039, -0.031263, 3.940017], [0.002403, 0.01237, 4.243135], [5.650242, 5.703239, 3.940017], [2.869654, 0.011768, 3.940017], [5.957701, 0.894722, 14.230607], [5.34158, 4.777254, 14.230607], [1.943669, 0.32043, 14.230607], [4.237831, -1.39944, 14.533725], [9.355611, 5.351546, 14.230607], [5.110227, 6.800892, 12.319013], [7.331974, 5.120194, 12.319013], [3.967307, 0.551783, 12.319013], [6.189053, -1.128916, 12.319013], [0.002403, 0.01237, 12.234679], [4.237831, -1.39944, 10.301166], [9.308947, 5.361338, 10.301166], [5.947909, 0.848057, 10.301166], [5.351372, 4.823919, 10.301166], [1.990334, 0.310638, 10.301166], [6.189053, -1.128916, 8.283318], [5.64964, 2.835988, 8.367652], [5.110227, 6.800892, 8.283318], [7.331974, 5.120194, 8.283318], [3.967307, 0.551783, 8.283318], [5.34158, 4.777254, 6.371724], [1.943669, 0.32043, 6.371724], [4.237831, -1.39944, 6.068606], [9.355611, 5.351546, 6.371724], [5.957701, 0.894722, 6.371724]]}}, {"cell": "Σ5(100) twist boundary with one Ni", "site": "in place of one Al, 0.6 Å from site 1, with like sites only 2.62 Å apart, 9 neighbours at 2.45–2.58 Å and the next at 3.53", "energy_from_the_grain_eV": -0.552, "k_mesh": [6, 6, 3], "energy_eV": -59342.40554023179, "stress_GPa": [[0.5527, 0.0008, -0.5932], [0.0008, 0.5264, 0.2099], [-0.5932, 0.2099, 0.5299]], "total_site_moment_bohr_magnetons": 0.0, "start_made_by": "relaxation in the learned potential PET-OMat", "start_angstrom": {"symbols": ["Al", "Al", "Al", "Al", "Al", "Al", "Al", "Al", "Al", "Al", "Al", "Al", "Al", "Al", "Al", "Al", "Al", "Al", "Al", "Al", "Al", "Al", "Al", "Al", "Al", "Al", "Al", "Al", "Al", "Al", "Al", "Al", "Al", "Al", "Al", "Al", "Al", "Al", "Al", "Al", "Al", "Al", "Al", "Al", "Al", "Al", "Ni", "Al", "Al", "Al", "Al", "Al", "Al", "Al", "Al", "Al", "Al", "Al", "Al", "Al", "Al", "Al", "Al", "Al", "Al", "Al", "Al", "Al", "Al", "Al", "Al", "Al", "Al", "Al", "Al", "Al", "Al", "Al", "Al", "Al", "Al", "Al", "Al", "Al", "Al", "Al", "Al", "Al", "Al", "Al", "Al", "Al", "Al", "Al", "Al", "Al", "Al", "Al", "Al", "Al"], "cell": [[8.470856, -2.823619, 0.0], [2.823619, 8.470856, 0.0], [0.0, 0.0, 20.58118]], "positions": [[8.395715, 2.890899, 16.691127], [2.671691, 2.88943, 16.648737], [2.657808, 5.686787, 16.697669], [8.4263, -2.756813, 16.392953], [8.305995, 0.121121, 16.60375], [9.744178, 4.339139, 18.603918], [4.091926, 4.299534, 18.578392], [6.891203, 1.517059, 18.592977], [1.230261, 1.492737, 18.570279], [9.709012, 1.473607, 18.658214], [8.282655, -2.737877, 0.0327], [8.267634, 0.085124, 0.023734], [8.275666, 2.933255, 0.03521], [2.62135, 2.912985, 0.040319], [2.631826, 5.732404, 0.017973], [1.192517, 1.512983, 2.048396], [9.62933, 1.522993, 2.02586], [9.641095, 4.328401, 2.068054], [3.996021, 4.347516, 2.041386], [6.867401, 1.554143, 2.057188], [2.52552, 2.915623, 4.023624], [2.481558, 5.729764, 3.969376], [5.330355, 2.919608, 3.974294], [8.231066, 0.169995, 4.011719], [8.123623, 3.012259, 4.420277], [3.306536, 6.468847, 14.278875], [8.337749, -0.939896, 14.196386], [7.702245, 3.079959, 14.196432], [9.965636, 1.420214, 14.502689], [3.806109, 2.467603, 14.266504], [8.097172, 1.067257, 12.312128], [1.85565, 2.218576, 12.271561], [9.793859, 3.325081, 12.346628], [3.529394, 4.453001, 12.319693], [5.778942, 2.739451, 12.242755], [10.093687, 1.368889, 10.303903], [3.847116, 2.464243, 10.260442], [3.345333, 6.409732, 10.28237], [8.36778, -0.933869, 10.268973], [7.832329, 3.052203, 10.378215], [3.673626, 4.435671, 8.180374], [8.61179, -2.929179, 8.29256], [8.134678, 1.050905, 8.335857], [1.910403, 2.271064, 8.251984], [9.874906, 3.29239, 8.333265], [8.363339, -0.984773, 6.371162], [7.925161, 3.040901, 6.885285], [9.860285, 1.517026, 6.173697], [3.90286, 2.457706, 6.282139], [3.458785, 6.401998, 6.286914], [2.752531, 0.066853, 16.690025], [8.321514, 5.71179, 16.644165], [5.48489, 0.041177, 16.701105], [5.598684, 2.890141, 16.387418], [5.485624, 5.767477, 16.611779], [4.099518, 1.517995, 18.608052], [6.920244, -1.34883, 18.577592], [4.06547, 7.160691, 18.589745], [6.880146, 4.316232, 18.57103], [4.069879, -1.350855, 18.660191], [5.468518, 2.930012, 0.024711], [5.441881, 5.726862, 0.030437], [2.624869, 0.09987, 0.010965], [8.28527, 5.727896, 0.024612], [5.474974, 0.089075, 0.035704], [6.843254, 4.326726, 2.093101], [4.004896, -1.347973, 1.972062], [4.029346, 1.510924, 1.991156], [6.875537, -1.325324, 2.048473], [3.988116, 7.169545, 2.034063], [8.230613, 5.79179, 3.957223], [5.411229, 0.078636, 3.946249], [-0.137973, 0.10385, 4.172447], [5.333372, 5.796939, 4.05097], [2.677157, 0.073391, 3.919025], [6.114046, 0.818503, 14.27574], [5.503556, 4.713847, 14.203215], [2.062856, 0.253807, 14.192088], [4.31525, -1.398028, 14.50438], [9.469449, 5.299365, 14.271076], [5.270208, 6.732961, 12.287248], [7.497151, 5.079179, 12.31601], [4.123569, 0.497866, 12.306554], [6.353996, -1.185721, 12.318026], [0.162457, -0.082413, 12.224262], [4.423411, -1.441069, 10.284859], [9.492358, 5.307455, 10.30393], [6.147824, 0.76392, 10.277653], [5.560159, 4.708013, 10.285264], [2.170449, 0.223611, 10.211478], [6.379929, -1.201666, 8.165929], [5.900644, 2.730051, 8.334128], [5.354816, 6.648209, 8.242811], [7.588477, 5.011026, 8.345371], [4.237725, 0.510265, 8.20778], [5.983835, 4.448667, 6.209808], [2.116894, 0.240254, 6.42847], [4.400164, -1.386737, 6.155622], [9.39585, 5.02103, 6.226871], [6.478535, 1.17559, 6.105065]]}, "relaxed_by_dft_angstrom": {"symbols": ["Al", "Al", "Al", "Al", "Al", "Al", "Al", "Al", "Al", "Al", "Al", "Al", "Al", "Al", "Al", "Al", "Al", "Al", "Al", "Al", "Al", "Al", "Al", "Al", "Al", "Al", "Al", "Al", "Al", "Al", "Al", "Al", "Al", "Al", "Al", "Al", "Al", "Al", "Al", "Al", "Al", "Al", "Al", "Al", "Al", "Al", "Ni", "Al", "Al", "Al", "Al", "Al", "Al", "Al", "Al", "Al", "Al", "Al", "Al", "Al", "Al", "Al", "Al", "Al", "Al", "Al", "Al", "Al", "Al", "Al", "Al", "Al", "Al", "Al", "Al", "Al", "Al", "Al", "Al", "Al", "Al", "Al", "Al", "Al", "Al", "Al", "Al", "Al", "Al", "Al", "Al", "Al", "Al", "Al", "Al", "Al", "Al", "Al", "Al", "Al"], "cell": [[8.470856, -2.823619, 0.0], [2.823619, 8.470856, 0.0], [0.0, 0.0, 20.58118]], "positions": [[8.37712, 2.892046, 16.706423], [2.661883, 2.882428, 16.648355], [2.653031, 5.682375, 16.688774], [8.388426, -2.758542, 16.400889], [8.296983, 0.127087, 16.613011], [9.740148, 4.336726, 18.599547], [4.084041, 4.296993, 18.57481], [6.877267, 1.513782, 18.596179], [1.220333, 1.492553, 18.577], [9.708375, 1.475793, 18.659417], [8.27734, -2.73686, 0.032985], [8.263058, 0.089203, 0.027407], [8.27723, 2.934004, 0.0349], [2.625985, 2.90802, 0.033308], [2.632812, 5.73059, 0.025269], [1.190688, 1.513192, 2.041693], [9.639424, 1.518799, 2.017772], [9.66115, 4.328846, 2.07505], [4.009759, 4.330133, 2.043725], [6.860581, 1.546731, 2.059632], [2.54653, 2.903714, 4.007712], [2.520735, 5.712052, 3.958376], [5.356207, 2.922734, 4.040342], [8.229457, 0.15847, 4.00049], [8.153027, 2.994524, 4.340289], [3.319385, 6.480764, 14.279388], [8.341475, -0.940719, 14.210763], [7.724052, 3.081002, 14.204244], [9.987112, 1.405014, 14.50569], [3.818143, 2.467288, 14.266758], [8.109808, 1.069573, 12.316123], [1.859666, 2.224573, 12.279836], [9.797776, 3.326488, 12.341388], [3.535951, 4.455082, 12.326239], [5.797374, 2.743522, 12.249581], [10.08722, 1.365825, 10.300833], [3.8467, 2.474886, 10.268648], [3.341568, 6.410011, 10.282058], [8.358682, -0.926696, 10.274575], [7.833858, 3.054165, 10.360767], [3.639112, 4.441718, 8.184753], [8.622011, -2.929543, 8.297915], [8.127605, 1.072063, 8.31952], [1.886582, 2.26389, 8.254469], [9.845808, 3.286372, 8.316833], [8.353133, -0.991877, 6.362703], [7.912254, 3.047808, 6.829115], [9.855509, 1.495463, 6.131128], [3.883399, 2.46769, 6.295883], [3.459374, 6.419494, 6.291037], [2.732822, 0.068832, 16.698255], [8.310256, 5.70602, 16.642293], [5.477816, 0.038275, 16.693788], [5.565529, 2.893097, 16.394533], [5.47761, 5.776059, 16.616126], [4.094795, 1.514799, 18.605176], [6.909889, -1.351228, 18.57571], [4.051749, 7.157108, 18.595026], [6.870606, 4.315397, 18.576853], [4.066558, -1.350646, 18.661671], [5.464196, 2.925583, 0.029949], [5.439085, 5.725754, 0.027388], [2.628505, 0.101691, 0.015714], [8.288012, 5.718105, 0.029058], [5.478512, 0.083994, 0.030659], [6.840028, 4.32365, 2.088336], [4.018643, -1.345454, 1.965019], [4.046373, 1.51393, 1.998779], [6.874898, -1.332929, 2.052268], [3.995769, 7.169366, 2.030188], [8.23836, 5.785351, 3.95766], [5.419018, 0.083164, 3.948769], [-0.142066, 0.089483, 4.191674], [5.358746, 5.801521, 4.03786], [2.678819, 0.084163, 3.896668], [6.131506, 0.826946, 14.27942], [5.508433, 4.711997, 14.212836], [2.084071, 0.25741, 14.185099], [4.337002, -1.413263, 14.505085], [9.473343, 5.29735, 14.269372], [5.280604, 6.730261, 12.286236], [7.499737, 5.069191, 12.317149], [4.135362, 0.496347, 12.305587], [6.358355, -1.189082, 12.32806], [0.168711, -0.072448, 12.223542], [4.43626, -1.448587, 10.278039], [9.491851, 5.298706, 10.30114], [6.14812, 0.767227, 10.289157], [5.555024, 4.721834, 10.291764], [2.178368, 0.23276, 10.237446], [6.379727, -1.199604, 8.170922], [5.900232, 2.745102, 8.340917], [5.355655, 6.669771, 8.243663], [7.582886, 5.009408, 8.32636], [4.22815, 0.516862, 8.216594], [5.924387, 4.495676, 6.24908], [2.131691, 0.254852, 6.413802], [4.403903, -1.384736, 6.124141], [9.407088, 5.021684, 6.240199], [6.450103, 1.150558, 6.136217]]}}, {"cell": "Σ5(100) twist boundary with one Ni", "site": "interstitial, with like sites only 2.69 Å apart, 9 neighbours at 2.31–2.89 Å and the next at 3.31", "energy_from_the_grain_eV": -0.412, "k_mesh": [6, 6, 3], "energy_eV": -59882.671508732026, "stress_GPa": [[-0.3667, -0.0126, 0.4821], [-0.0126, -0.4002, -0.1725], [0.4821, -0.1725, -0.4931]], "total_site_moment_bohr_magnetons": 0.0, "start_made_by": "relaxation in the learned potential PET-OMat", "start_angstrom": {"symbols": ["Al", "Al", "Al", "Al", "Al", "Al", "Al", "Al", "Al", "Al", "Al", "Al", "Al", "Al", "Al", "Al", "Al", "Al", "Al", "Al", "Al", "Al", "Al", "Al", "Al", "Al", "Al", "Al", "Al", "Al", "Al", "Al", "Al", "Al", "Al", "Al", "Al", "Al", "Al", "Al", "Al", "Al", "Al", "Al", "Al", "Al", "Al", "Al", "Al", "Al", "Al", "Al", "Al", "Al", "Al", "Al", "Al", "Al", "Al", "Al", "Al", "Al", "Al", "Al", "Al", "Al", "Al", "Al", "Al", "Al", "Al", "Al", "Al", "Al", "Al", "Al", "Al", "Al", "Al", "Al", "Al", "Al", "Al", "Al", "Al", "Al", "Al", "Al", "Al", "Al", "Al", "Al", "Al", "Al", "Al", "Al", "Al", "Al", "Al", "Al", "Ni"], "cell": [[8.470856, -2.823619, 0.0], [2.823619, 8.470856, 0.0], [0.0, 0.0, 20.58118]], "positions": [[8.425621, 2.897022, 16.664873], [2.647566, 2.875352, 16.621635], [2.683814, 5.689221, 16.68733], [8.411558, -2.73882, 16.349856], [8.269848, 0.120788, 16.574952], [9.806282, 4.34287, 18.59413], [4.131456, 4.281597, 18.560193], [6.950647, 1.501862, 18.605336], [1.226733, 1.486538, 18.534169], [9.763018, 1.467362, 18.64741], [8.385137, -2.755283, 0.023947], [8.352313, 0.065909, 0.029131], [8.375359, 2.910897, 0.018079], [2.704919, 2.879588, 0.026342], [2.731949, 5.702846, 0.006305], [1.299082, 1.465507, 2.047655], [9.785884, 1.463863, 1.953856], [9.823916, 4.313458, 2.019715], [4.160959, 4.273579, 2.033485], [6.96298, 1.499969, 2.032089], [2.71606, 2.876616, 3.951651], [2.730732, 5.660727, 3.914816], [5.626224, 2.868413, 4.225361], [8.374088, 0.103901, 3.973741], [8.453614, 2.87814, 3.926627], [3.302876, 6.494933, 14.270449], [8.538817, -0.814614, 14.084389], [7.645428, 3.057957, 14.183064], [9.966664, 1.493063, 14.507984], [3.785547, 2.490568, 14.251842], [8.026539, 1.114145, 12.238626], [1.887395, 2.245102, 12.193195], [9.731992, 3.301025, 12.273925], [3.484658, 4.48129, 12.31066], [5.739467, 2.785032, 12.199785], [9.988375, 1.382762, 10.256403], [3.786063, 2.491026, 10.241985], [3.222457, 6.439621, 10.282811], [8.269439, -0.88926, 10.290564], [7.734225, 3.094007, 10.266456], [3.450839, 4.475579, 8.250921], [8.551146, -2.871218, 8.351378], [8.019365, 1.109652, 8.270498], [1.768752, 2.255908, 8.269085], [9.704967, 3.346155, 8.262758], [8.250255, -0.916647, 6.3811], [7.652068, 3.107093, 6.384253], [9.919179, 1.424244, 6.071329], [3.769578, 2.482858, 6.335327], [3.225522, 6.497827, 6.336739], [2.74055, 0.062136, 16.691222], [8.294683, 5.692721, 16.722186], [5.436939, 0.130132, 16.800606], [5.600854, 2.900224, 16.377952], [5.50889, 5.758257, 16.615391], [4.093503, 1.535386, 18.640536], [6.944828, -1.35041, 18.619813], [4.122252, 7.150503, 18.589937], [6.908577, 4.279135, 18.587082], [4.11368, -1.358943, 18.691256], [5.55286, 2.895331, 0.026353], [5.514124, 5.703575, 0.014393], [2.70986, 0.0915, 0.02289], [8.362644, 5.68852, 0.034602], [5.554462, 0.069548, 0.039655], [6.94628, 4.288655, 2.043407], [4.131975, -1.365162, 1.952191], [4.169618, 1.494536, 2.025007], [6.987731, -1.374261, 2.036004], [4.137289, 7.139979, 2.026353], [8.366485, 5.697486, 3.950813], [5.550012, 0.01198, 3.912607], [-0.022169, 0.044928, 4.225909], [5.552083, 5.747671, 3.972238], [2.802916, 0.051383, 3.927378], [6.057251, 0.893341, 14.280042], [5.478825, 4.719565, 14.196626], [2.074025, 0.270618, 14.182547], [4.22514, -1.427167, 14.524661], [9.442766, 5.0995, 14.256532], [5.219615, 6.754664, 12.283195], [7.448694, 5.068812, 12.281114], [4.112335, 0.503273, 12.307321], [6.32092, -1.208519, 12.472715], [0.109422, -0.062984, 12.217489], [4.349753, -1.433668, 10.298169], [9.406853, 5.323318, 10.297275], [6.050464, 0.780941, 10.287222], [5.45355, 4.775472, 10.278269], [2.095636, 0.253783, 10.267468], [6.275349, -1.171701, 8.270211], [5.738417, 2.77484, 8.343056], [5.198604, 6.754307, 8.280128], [7.421601, 5.087129, 8.277103], [4.058083, 0.509728, 8.251373], [5.431625, 4.73258, 6.381898], [1.999977, 0.277536, 6.385465], [4.272095, -1.401059, 6.070659], [9.41445, 5.313108, 6.339998], [6.051312, 0.846528, 6.332871], [6.587187, -1.251924, 15.270433]]}, "relaxed_by_dft_angstrom": {"symbols": ["Al", "Al", "Al", "Al", "Al", "Al", "Al", "Al", "Al", "Al", "Al", "Al", "Al", "Al", "Al", "Al", "Al", "Al", "Al", "Al", "Al", "Al", "Al", "Al", "Al", "Al", "Al", "Al", "Al", "Al", "Al", "Al", "Al", "Al", "Al", "Al", "Al", "Al", "Al", "Al", "Al", "Al", "Al", "Al", "Al", "Al", "Al", "Al", "Al", "Al", "Al", "Al", "Al", "Al", "Al", "Al", "Al", "Al", "Al", "Al", "Al", "Al", "Al", "Al", "Al", "Al", "Al", "Al", "Al", "Al", "Al", "Al", "Al", "Al", "Al", "Al", "Al", "Al", "Al", "Al", "Al", "Al", "Al", "Al", "Al", "Al", "Al", "Al", "Al", "Al", "Al", "Al", "Al", "Al", "Al", "Al", "Al", "Al", "Al", "Al", "Ni"], "cell": [[8.470856, -2.823619, 0.0], [2.823619, 8.470856, 0.0], [0.0, 0.0, 20.58118]], "positions": [[8.410376, 2.89324, 16.672383], [2.642575, 2.879012, 16.623556], [2.688912, 5.691611, 16.668344], [8.383542, -2.749989, 16.367624], [8.281888, 0.120421, 16.598166], [9.803109, 4.331842, 18.587934], [4.13238, 4.282153, 18.559931], [6.940578, 1.500639, 18.608821], [1.239956, 1.485851, 18.565155], [9.768694, 1.478146, 18.642294], [8.366736, -2.752147, 0.023152], [8.344068, 0.066104, 0.026142], [8.373125, 2.912243, 0.016924], [2.708946, 2.879134, 0.020916], [2.738152, 5.705074, 0.009006], [1.294525, 1.463676, 2.042101], [9.793118, 1.464928, 1.952721], [9.822907, 4.313412, 2.026555], [4.160226, 4.270357, 2.035762], [6.957246, 1.496706, 2.032964], [2.716049, 2.868359, 3.954065], [2.739026, 5.659729, 3.923261], [5.60793, 2.867194, 4.234662], [8.382727, 0.109721, 3.964813], [8.451504, 2.878105, 3.922262], [3.305219, 6.495587, 14.248388], [8.513375, -0.847912, 14.09894], [7.667795, 3.080091, 14.18278], [9.976871, 1.464566, 14.495076], [3.790837, 2.476201, 14.247637], [8.039921, 1.111409, 12.259212], [1.859581, 2.250532, 12.224708], [9.732616, 3.307105, 12.272782], [3.479654, 4.473356, 12.302312], [5.745305, 2.785522, 12.217306], [9.988033, 1.376458, 10.265773], [3.780867, 2.491084, 10.266501], [3.22321, 6.445277, 10.277774], [8.272456, -0.878707, 10.284626], [7.734389, 3.091886, 10.280486], [3.454861, 4.479902, 8.260387], [8.554641, -2.857782, 8.346724], [8.019468, 1.10916, 8.268621], [1.771205, 2.258803, 8.26755], [9.702306, 3.342366, 8.262365], [8.247434, -0.912584, 6.368005], [7.654651, 3.109135, 6.38168], [9.928406, 1.409622, 6.071418], [3.768613, 2.490203, 6.347699], [3.223081, 6.509943, 6.345875], [2.718529, 0.072701, 16.699136], [8.278835, 5.674252, 16.711255], [5.432537, 0.130816, 16.793366], [5.568596, 2.906825, 16.383304], [5.503688, 5.775082, 16.623146], [4.101074, 1.53092, 18.623981], [6.947989, -1.362604, 18.592459], [4.112917, 7.147571, 18.594742], [6.907647, 4.279025, 18.591219], [4.115781, -1.355686, 18.688746], [5.540617, 2.893494, 0.022378], [5.519117, 5.706242, 0.017142], [2.714155, 0.092847, 0.020308], [8.369099, 5.69399, 0.03263], [5.557865, 0.068823, 0.031519], [6.94412, 4.285766, 2.038404], [4.141262, -1.360097, 1.95147], [4.17225, 1.492445, 2.031276], [6.982447, -1.375389, 2.045311], [4.13195, 7.139056, 2.024736], [8.361612, 5.690565, 3.950754], [5.557666, 0.00805, 3.925714], [-0.038846, 0.044817, 4.22947], [5.56005, 5.749306, 3.960327], [2.800348, 0.048679, 3.91964], [6.076417, 0.885334, 14.267318], [5.467244, 4.722144, 14.208255], [2.093538, 0.258337, 14.171079], [4.25718, -1.442692, 14.517638], [9.458755, 5.127221, 14.233903], [5.224158, 6.745018, 12.276748], [7.441616, 5.07035, 12.29065], [4.107487, 0.501365, 12.29451], [6.31919, -1.198605, 12.423855], [0.11589, -0.059126, 12.207297], [4.357724, -1.443739, 10.292091], [9.40783, 5.320382, 10.288061], [6.055212, 0.78618, 10.287608], [5.453979, 4.778466, 10.284643], [2.097615, 0.260385, 10.276524], [6.279328, -1.172853, 8.258843], [5.735955, 2.786344, 8.350563], [5.204256, 6.759503, 8.27667], [7.423768, 5.086498, 8.269751], [4.062119, 0.508497, 8.26085], [5.427546, 4.742782, 6.376253], [2.009806, 0.285704, 6.381232], [4.283078, -1.410649, 6.063946], [9.413665, 5.309892, 6.336517], [6.050095, 0.860685, 6.341724], [6.588399, -1.244804, 15.304728]]}}], "run_times": ["r²SCAN equation of state in the DFT code (1 atoms): 5 s on 16 vCPUs (AMD EPYC).", "vibrations with the learned potential PET-OMat (108 atoms): 67 s on 16 vCPUs (Intel Xeon).", "search for sites, and vibrations, with the learned potential PET-OMat, 4 runs (88 to 108 atoms): 78 to 258 s each on 16 vCPUs (AMD EPYC, Intel Xeon).", "r²SCAN relaxation, 14 runs (88 to 108 atoms): 35 to 2,453 s each on 16 vCPUs (AMD EPYC, Intel Xeon).", "search for the boundary's structure with the learned potential PET-OMat, 3 runs (88 to 100 atoms): 37 to 52 s each on 16 vCPUs (Intel Xeon)."]}